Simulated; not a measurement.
{"material": "Bi in W at 600 K", "family": "solutes at the grain boundaries of liners, plugs and other chip metals", "design": {"metal": "W", "solute": "Bi", "kelvin": 600}, "subject": "A solute's segregation to high-angle grain boundaries of a metal", "method": "The DFT code: r²SCAN with PAW at 420 eV and Gaussian smearing of 0.2 eV, extrapolated to none, with spin where the host is Co, and a starting spin on solutes that may keep one. One solute lies in a crystal of 96 to 128 atoms, or at one of three high-angle boundaries in a periodic bicrystal of 80 to 112. The learned potential PET-OMat (or PET-MAD, for Ti, and for O and F in Co, Mo and W) picks up to four sites at each, and DFT relaxes them. The boundaries' widths, the harmonic vibrations and the thermal expansion come from such a potential. White and Coghlan's isotherm combines the sites. Each energy is corrected, from DFT's stress, for the strain that the cell would release if the grain could swell or the boundary widen. The boundary's stiffness is the potential's.", "check_against_measurements": {"summary": "No usable free energy of one solute was found measured in any of these metals, so the checks are on others. On fourteen pairs in Cu, Ni, Al, Pt and Nb, the change between two solutes was 0.28 eV off, against 0.46 for predicting no change, and on ten in Fe it was 0.55 against 0.35, mostly since P and S were 1.1 and 0.7 eV too strong, with nearly every large change in the right direction. The measured values were about 0.6 of ours, so the error grows with the strength. Four pairs in hcp metals were checked, which is too few for a verdict. Ca and Y in Mg (−0.37 and −0.25 eV) were near the −0.32 and −0.27 that we derived from single boundaries' profiles (Mouhib 2024, whose own value from the peak is about −0.16, and Robson 2016). Co and Cr in Zr were too strong by 1.2 and 0.5 eV, against tracer diffusion's −0.07 and 0 (Corvalán Moya 2007), and the cause is unchecked. In an as-grown Ru film, which needn't be at equilibrium, one impurity that segregates in our calculation wasn't enriched at the boundaries (Wang and co-workers). Nothing checks the deepest site or the added volume, and the clean boundaries' energies, which the reports print, failed a check against hot metals, by threefold in W and Mo.", "properties": {"free energy of segregation to the boundaries": {"bar": "unchecked", "least_change_taken_as_resolved": "0.7 eV"}}, "failed": {"a clean boundary's energy": "an error in a change of 0.60 in the logarithm, against a bar of 0.30 and 0.50 for predicting no change"}}, "limits": "Three ordered boundaries stand for a polycrystal's. The sites fill independently, so solutes neither attract nor repel one another, beyond their own images 5 to 10 Å away. Whether the solute would dissolve or precipitate isn't tested. A site is set aside if the boundary rebuilds around it and stays so without the solute. In the small cell one grain can slide about 1 Å towards a solute. Such sites are kept, and their number is rough. A solute with no preference comes out near −0.05 eV, since the sites that are counted can make several monolayers. The boundaries in Ti, hcp Co and Au include twins or other boundaries of low energy, since some that are more general rebuild in the potential. r²SCAN in the DFT code gives hcp Co a fault of −75 mJ/m², against a measured 27 (Korner 1983), and magnetises Pd, which is held nonmagnetic here. The causes are unchecked. A solute with spin starts from one state in each cell, and no lower one is sought. In test cells of non-magnetic metals, of which only Cu's had a grain boundary, other starts lowered none by more than 0.13 eV, except Co in Au (0.7 eV). At the twist boundaries of Ti and hcp Co, the k-mesh lacks some of the cell's symmetry along its long axis, which the DFT code may warn of. The effect wasn't measured.", "values": [{"property": "volume that one dissolved atom adds", "value": 6.495, "unit": "Å³"}, {"property": "free energy of segregation to the boundaries", "value": -2.478, "unit": "eV"}, {"property": "segregation energy at the deepest site that was calculated", "value": -2.946, "unit": "eV"}], "free_energy_of_segregation_eV_by_kelvin": {"400": -2.523, "500": -2.505, "600": -2.478, "700": -2.445, "800": -2.41, "900": -2.372}, "report": "W is bcc here, with a = 3.169 Å and a bulk modulus of 320 GPa.\nIn the grain, Bi (in place of one W, 14 neighbours at 2.83–3.18 Å and the next at 4.50) changes the volume by +6.50 Å³, or +41% of one W atom's. The learned potential PET-OMat relaxed that cell, and r²SCAN relaxed it further.\nThe energy to move one Bi from the grain to each site, without vibrations, so that a negative one attracts it. The learned potential PET-OMat picked and first relaxed these sites, and r²SCAN in the DFT code relaxed them further wherever its forces asked for that. A site's number names a place in that clean boundary, and is the same for every solute in this metal. Its count can take in other sites that are nearly alike.\n  Σ3(111) tilt, clean 2.58 J/m² at 0 K:\n    -2.54 eV, counted as 5.7 sites/nm² (in place of one W, 0.0 Å from site 3, 14 neighbours at 2.94–3.32 Å and the next at 4.48)\n    -1.90 eV, counted as 11.5 sites/nm² (in place of one W, 0.4 Å from site 2, 3 neighbours at 2.74 Å and the next at 2.98)\n  Σ5(310) tilt, clean 2.38 J/m² at 0 K:\n    -1.91 eV, counted as 6.3 sites/nm² (in place of one W, 0.2 Å from site 2, 14 neighbours at 2.73–3.46 Å and the next at 4.13)\n    -1.60 eV, counted as 12.6 sites/nm² (in place of one W, 0.1 Å from site 1, with like sites only 2.57 Å apart, 13 neighbours at 2.63–3.50 Å and the next at 3.97)\n  Σ5(210) tilt, clean 2.93 J/m² at 0 K:\n    -2.95 eV, counted as 4.5 sites/nm² (in place of one W, 0.1 Å from site 1, 12 neighbours at 2.66–3.40 Å and the next at 3.90)\n    -2.86 eV, counted as 4.5 sites/nm² (in place of one W, 0.1 Å from site 4, 12 neighbours at 2.66–3.41 Å and the next at 3.96)\n    Sites set aside, since the metal stayed rebuilt in the potential once the solute was gone: 3.\nTo the three boundaries together, at 600 K and a quarter of a monolayer, the free energy of segregation is -2.48 eV. It would be -2.53 without the vibrations and thermal expansion, which are the learned potential's, on the structures that it relaxed.", "cells": [{"cell": "clean grain", "k_mesh": [6, 6, 6], "energy_eV": -1330853.9643856292, "stress_GPa": [[0.0317, 0.0, -0.0], [0.0, 0.0317, 0.0], [-0.0, 0.0, 0.0317]], "total_site_moment_bohr_magnetons": 0.0, "start_made_by": "the ideal lattice", "start_angstrom": {"symbols": ["W", "W", "W", "W", "W", "W", "W", "W", "W", "W", "W", "W", "W", "W", "W", "W", "W", "W", "W", "W", "W", "W", "W", "W", "W", "W", "W", "W", "W", "W", "W", "W", "W", "W", "W", "W", "W", "W", "W", "W", "W", "W", "W", "W", "W", "W", "W", "W", "W", "W", "W", "W", "W", "W", "W", "W", "W", "W", "W", "W", "W", "W", "W", "W", "W", "W", "W", "W", "W", "W", "W", "W", "W", "W", "W", "W", "W", "W", "W", "W", "W", "W", "W", "W", "W", "W", "W", "W", "W", "W", "W", "W", "W", "W", "W", "W", "W", "W", "W", "W", "W", "W", "W", "W", "W", "W", "W", "W", "W", "W", "W", "W", "W", "W", "W", "W", "W", "W", "W", "W", "W", "W", "W", "W", "W", "W", "W", "W"], "cell": [[12.6752, 0.0, 0.0], [0.0, 12.6752, 0.0], [0.0, 0.0, 12.6752]], "positions": [[0.0, 0.0, 0.0], [1.5844, 1.5844, 1.5844], [0.0, 0.0, 3.1688], [1.5844, 1.5844, 4.7532], [0.0, 0.0, 6.3376], [1.5844, 1.5844, 7.922], [0.0, 0.0, 9.5064], [1.5844, 1.5844, 11.0908], [0.0, 3.1688, 0.0], [1.5844, 4.7532, 1.5844], [0.0, 3.1688, 3.1688], [1.5844, 4.7532, 4.7532], [0.0, 3.1688, 6.3376], [1.5844, 4.7532, 7.922], [0.0, 3.1688, 9.5064], [1.5844, 4.7532, 11.0908], [0.0, 6.3376, 0.0], [1.5844, 7.922, 1.5844], [0.0, 6.3376, 3.1688], [1.5844, 7.922, 4.7532], [0.0, 6.3376, 6.3376], [1.5844, 7.922, 7.922], [0.0, 6.3376, 9.5064], [1.5844, 7.922, 11.0908], [0.0, 9.5064, 0.0], [1.5844, 11.0908, 1.5844], [0.0, 9.5064, 3.1688], [1.5844, 11.0908, 4.7532], [0.0, 9.5064, 6.3376], [1.5844, 11.0908, 7.922], [0.0, 9.5064, 9.5064], [1.5844, 11.0908, 11.0908], [3.1688, 0.0, 0.0], [4.7532, 1.5844, 1.5844], [3.1688, 0.0, 3.1688], [4.7532, 1.5844, 4.7532], [3.1688, 0.0, 6.3376], [4.7532, 1.5844, 7.922], [3.1688, 0.0, 9.5064], [4.7532, 1.5844, 11.0908], [3.1688, 3.1688, 0.0], [4.7532, 4.7532, 1.5844], [3.1688, 3.1688, 3.1688], [4.7532, 4.7532, 4.7532], [3.1688, 3.1688, 6.3376], [4.7532, 4.7532, 7.922], [3.1688, 3.1688, 9.5064], [4.7532, 4.7532, 11.0908], [3.1688, 6.3376, 0.0], [4.7532, 7.922, 1.5844], [3.1688, 6.3376, 3.1688], [4.7532, 7.922, 4.7532], [3.1688, 6.3376, 6.3376], [4.7532, 7.922, 7.922], [3.1688, 6.3376, 9.5064], [4.7532, 7.922, 11.0908], [3.1688, 9.5064, 0.0], [4.7532, 11.0908, 1.5844], [3.1688, 9.5064, 3.1688], [4.7532, 11.0908, 4.7532], [3.1688, 9.5064, 6.3376], [4.7532, 11.0908, 7.922], [3.1688, 9.5064, 9.5064], [4.7532, 11.0908, 11.0908], [6.3376, 0.0, 0.0], [7.922, 1.5844, 1.5844], [6.3376, 0.0, 3.1688], [7.922, 1.5844, 4.7532], [6.3376, 0.0, 6.3376], [7.922, 1.5844, 7.922], [6.3376, 0.0, 9.5064], [7.922, 1.5844, 11.0908], [6.3376, 3.1688, 0.0], [7.922, 4.7532, 1.5844], [6.3376, 3.1688, 3.1688], [7.922, 4.7532, 4.7532], [6.3376, 3.1688, 6.3376], [7.922, 4.7532, 7.922], [6.3376, 3.1688, 9.5064], [7.922, 4.7532, 11.0908], [6.3376, 6.3376, 0.0], [7.922, 7.922, 1.5844], [6.3376, 6.3376, 3.1688], [7.922, 7.922, 4.7532], [6.3376, 6.3376, 6.3376], [7.922, 7.922, 7.922], [6.3376, 6.3376, 9.5064], [7.922, 7.922, 11.0908], [6.3376, 9.5064, 0.0], [7.922, 11.0908, 1.5844], [6.3376, 9.5064, 3.1688], [7.922, 11.0908, 4.7532], [6.3376, 9.5064, 6.3376], [7.922, 11.0908, 7.922], [6.3376, 9.5064, 9.5064], [7.922, 11.0908, 11.0908], [9.5064, 0.0, 0.0], [11.0908, 1.5844, 1.5844], [9.5064, 0.0, 3.1688], [11.0908, 1.5844, 4.7532], [9.5064, 0.0, 6.3376], [11.0908, 1.5844, 7.922], [9.5064, 0.0, 9.5064], [11.0908, 1.5844, 11.0908], [9.5064, 3.1688, 0.0], [11.0908, 4.7532, 1.5844], [9.5064, 3.1688, 3.1688], [11.0908, 4.7532, 4.7532], [9.5064, 3.1688, 6.3376], [11.0908, 4.7532, 7.922], [9.5064, 3.1688, 9.5064], [11.0908, 4.7532, 11.0908], [9.5064, 6.3376, 0.0], [11.0908, 7.922, 1.5844], [9.5064, 6.3376, 3.1688], [11.0908, 7.922, 4.7532], [9.5064, 6.3376, 6.3376], [11.0908, 7.922, 7.922], [9.5064, 6.3376, 9.5064], [11.0908, 7.922, 11.0908], [9.5064, 9.5064, 0.0], [11.0908, 11.0908, 1.5844], [9.5064, 9.5064, 3.1688], [11.0908, 11.0908, 4.7532], [9.5064, 9.5064, 6.3376], [11.0908, 11.0908, 7.922], [9.5064, 9.5064, 9.5064], [11.0908, 11.0908, 11.0908]]}, "relaxed_by_dft_angstrom": {"symbols": ["W", "W", "W", "W", "W", "W", "W", "W", "W", "W", "W", "W", "W", "W", "W", "W", "W", "W", "W", "W", "W", "W", "W", "W", "W", "W", "W", "W", "W", "W", "W", "W", "W", "W", "W", "W", "W", "W", "W", "W", "W", "W", "W", "W", "W", "W", "W", "W", "W", "W", "W", "W", "W", "W", "W", "W", "W", "W", "W", "W", "W", "W", "W", "W", "W", "W", "W", "W", "W", "W", "W", "W", "W", "W", "W", "W", "W", "W", "W", "W", "W", "W", "W", "W", "W", "W", "W", "W", "W", "W", "W", "W", "W", "W", "W", "W", "W", "W", "W", "W", "W", "W", "W", "W", "W", "W", "W", "W", "W", "W", "W", "W", "W", "W", "W", "W", "W", "W", "W", "W", "W", "W", "W", "W", "W", "W", "W", "W"], "cell": [[12.6752, 0.0, 0.0], [0.0, 12.6752, 0.0], [0.0, 0.0, 12.6752]], "positions": [[-0.0, -0.0, -0.0], [1.5844, 1.5844, 1.5844], [-0.0, -0.0, 3.1688], [1.5844, 1.5844, 4.7532], [-0.0, -0.0, 6.3376], [1.5844, 1.5844, 7.922], [-0.0, -0.0, 9.5064], [1.5844, 1.5844, 11.0908], [-0.0, 3.1688, -0.0], [1.5844, 4.7532, 1.5844], [-0.0, 3.1688, 3.1688], [1.5844, 4.7532, 4.7532], [-0.0, 3.1688, 6.3376], [1.5844, 4.7532, 7.922], [-0.0, 3.1688, 9.5064], [1.5844, 4.7532, 11.0908], [-0.0, 6.3376, -0.0], [1.5844, 7.922, 1.5844], [-0.0, 6.3376, 3.1688], [1.5844, 7.922, 4.7532], [-0.0, 6.3376, 6.3376], [1.5844, 7.922, 7.922], [-0.0, 6.3376, 9.5064], [1.5844, 7.922, 11.0908], [-0.0, 9.5064, -0.0], [1.5844, 11.0908, 1.5844], [-0.0, 9.5064, 3.1688], [1.5844, 11.0908, 4.7532], [-0.0, 9.5064, 6.3376], [1.5844, 11.0908, 7.922], [-0.0, 9.5064, 9.5064], [1.5844, 11.0908, 11.0908], [3.1688, -0.0, -0.0], [4.7532, 1.5844, 1.5844], [3.1688, -0.0, 3.1688], [4.7532, 1.5844, 4.7532], [3.1688, -0.0, 6.3376], [4.7532, 1.5844, 7.922], [3.1688, -0.0, 9.5064], [4.7532, 1.5844, 11.0908], [3.1688, 3.1688, -0.0], [4.7532, 4.7532, 1.5844], [3.1688, 3.1688, 3.1688], [4.7532, 4.7532, 4.7532], [3.1688, 3.1688, 6.3376], [4.7532, 4.7532, 7.922], [3.1688, 3.1688, 9.5064], [4.7532, 4.7532, 11.0908], [3.1688, 6.3376, -0.0], [4.7532, 7.922, 1.5844], [3.1688, 6.3376, 3.1688], [4.7532, 7.922, 4.7532], [3.1688, 6.3376, 6.3376], [4.7532, 7.922, 7.922], [3.1688, 6.3376, 9.5064], [4.7532, 7.922, 11.0908], [3.1688, 9.5064, -0.0], [4.7532, 11.0908, 1.5844], [3.1688, 9.5064, 3.1688], [4.7532, 11.0908, 4.7532], [3.1688, 9.5064, 6.3376], [4.7532, 11.0908, 7.922], [3.1688, 9.5064, 9.5064], [4.7532, 11.0908, 11.0908], [6.3376, -0.0, -0.0], [7.922, 1.5844, 1.5844], [6.3376, -0.0, 3.1688], [7.922, 1.5844, 4.7532], [6.3376, -0.0, 6.3376], [7.922, 1.5844, 7.922], [6.3376, -0.0, 9.5064], [7.922, 1.5844, 11.0908], [6.3376, 3.1688, -0.0], [7.922, 4.7532, 1.5844], [6.3376, 3.1688, 3.1688], [7.922, 4.7532, 4.7532], [6.3376, 3.1688, 6.3376], [7.922, 4.7532, 7.922], [6.3376, 3.1688, 9.5064], [7.922, 4.7532, 11.0908], [6.3376, 6.3376, -0.0], [7.922, 7.922, 1.5844], [6.3376, 6.3376, 3.1688], [7.922, 7.922, 4.7532], [6.3376, 6.3376, 6.3376], [7.922, 7.922, 7.922], [6.3376, 6.3376, 9.5064], [7.922, 7.922, 11.0908], [6.3376, 9.5064, -0.0], [7.922, 11.0908, 1.5844], [6.3376, 9.5064, 3.1688], [7.922, 11.0908, 4.7532], [6.3376, 9.5064, 6.3376], [7.922, 11.0908, 7.922], [6.3376, 9.5064, 9.5064], [7.922, 11.0908, 11.0908], [9.5064, -0.0, -0.0], [11.0908, 1.5844, 1.5844], [9.5064, -0.0, 3.1688], [11.0908, 1.5844, 4.7532], [9.5064, -0.0, 6.3376], [11.0908, 1.5844, 7.922], [9.5064, -0.0, 9.5064], [11.0908, 1.5844, 11.0908], [9.5064, 3.1688, -0.0], [11.0908, 4.7532, 1.5844], [9.5064, 3.1688, 3.1688], [11.0908, 4.7532, 4.7532], [9.5064, 3.1688, 6.3376], [11.0908, 4.7532, 7.922], [9.5064, 3.1688, 9.5064], [11.0908, 4.7532, 11.0908], [9.5064, 6.3376, -0.0], [11.0908, 7.922, 1.5844], [9.5064, 6.3376, 3.1688], [11.0908, 7.922, 4.7532], [9.5064, 6.3376, 6.3376], [11.0908, 7.922, 7.922], [9.5064, 6.3376, 9.5064], [11.0908, 7.922, 11.0908], [9.5064, 9.5064, -0.0], [11.0908, 11.0908, 1.5844], [9.5064, 9.5064, 3.1688], [11.0908, 11.0908, 4.7532], [9.5064, 9.5064, 6.3376], [11.0908, 11.0908, 7.922], [9.5064, 9.5064, 9.5064], [11.0908, 11.0908, 11.0908]]}}, {"cell": "grain with one Bi", "site": "in place of one W, 14 neighbours at 2.83–3.18 Å and the next at 4.50", "energy_from_the_grain_eV": 0.0, "k_mesh": [6, 6, 6], "energy_eV": -1332863.8443180516, "stress_GPa": [[-0.9883, -0.0, 0.0], [-0.0, -0.9883, -0.0], [0.0, -0.0, -0.9883]], "total_site_moment_bohr_magnetons": 0.0, "start_made_by": "relaxation in the learned potential PET-OMat", "start_angstrom": {"symbols": ["Bi", "W", "W", "W", "W", "W", "W", "W", "W", "W", "W", "W", "W", "W", "W", "W", "W", "W", "W", "W", "W", "W", "W", "W", "W", "W", "W", "W", "W", "W", "W", "W", "W", "W", "W", "W", "W", "W", "W", "W", "W", "W", "W", "W", "W", "W", "W", "W", "W", "W", "W", "W", "W", "W", "W", "W", "W", "W", "W", "W", "W", "W", "W", "W", "W", "W", "W", "W", "W", "W", "W", "W", "W", "W", "W", "W", "W", "W", "W", "W", "W", "W", "W", "W", "W", "W", "W", "W", "W", "W", "W", "W", "W", "W", "W", "W", "W", "W", "W", "W", "W", "W", "W", "W", "W", "W", "W", "W", "W", "W", "W", "W", "W", "W", "W", "W", "W", "W", "W", "W", "W", "W", "W", "W", "W", "W", "W", "W"], "cell": [[12.6752, 0.0, 0.0], [0.0, 12.6752, 0.0], [0.0, 0.0, 12.6752]], "positions": [[0.000457, 0.001355, 0.004553], [1.630245, 1.631143, 1.634341], [0.000457, 0.001355, 3.188244], [1.587023, 1.587921, 4.769206], [0.000457, 0.001355, 6.342153], [1.587023, 1.587921, 7.915099], [0.000457, 0.001355, 9.496062], [1.630245, 1.631143, 11.049965], [0.000457, 3.185047, 0.004553], [1.587023, 4.766009, 1.591119], [0.000457, 3.177797, 3.180994], [1.585913, 4.756021, 4.759218], [0.000457, 3.171257, 6.342153], [1.585913, 4.756021, 7.925087], [0.000457, 3.177797, 9.503312], [1.587023, 4.766009, 11.093187], [0.000457, 6.338955, 0.004553], [1.587023, 7.911902, 1.591119], [0.000457, 6.338955, 3.174454], [1.585913, 7.92189, 4.759218], [0.000457, 6.338955, 6.342153], [1.585913, 7.92189, 7.925087], [0.000457, 6.338955, 9.509851], [1.587023, 7.911902, 11.093187], [0.000457, 9.492864, 0.004553], [1.630245, 11.046767, 1.634341], [0.000457, 9.500114, 3.180994], [1.587023, 11.089989, 4.769206], [0.000457, 9.506654, 6.342153], [1.587023, 11.089989, 7.915099], [0.000457, 9.500114, 9.503312], [1.630245, 11.046767, 11.049965], [3.184148, 0.001355, 0.004553], [4.765111, 1.587921, 1.591119], [3.176898, 0.001355, 3.180994], [4.755123, 1.586811, 4.759218], [3.170359, 0.001355, 6.342153], [4.755123, 1.586811, 7.925087], [3.176898, 0.001355, 9.503312], [4.765111, 1.587921, 11.093187], [3.176898, 3.177797, 0.004553], [4.755123, 4.756021, 1.590009], [3.172878, 3.173777, 3.176974], [4.756661, 4.757559, 4.760756], [3.171127, 3.172025, 6.342153], [4.756661, 4.757559, 7.923549], [3.172878, 3.173777, 9.507332], [4.755123, 4.756021, 11.094297], [3.170359, 6.338955, 0.004553], [4.755123, 7.92189, 1.590009], [3.171127, 6.338955, 3.175222], [4.756661, 7.920352, 4.760756], [3.17121, 6.338955, 6.342153], [4.756661, 7.920352, 7.923549], [3.171127, 6.338955, 9.509083], [4.755123, 7.92189, 11.094297], [3.176898, 9.500114, 0.004553], [4.765111, 11.089989, 1.591119], [3.172878, 9.504134, 3.176974], [4.755123, 11.091099, 4.759218], [3.171127, 9.505886, 6.342153], [4.755123, 11.091099, 7.925087], [3.172878, 9.504134, 9.507332], [4.765111, 11.089989, 11.093187], [6.338057, 0.001355, 0.004553], [7.911004, 1.587921, 1.591119], [6.338057, 0.001355, 3.174454], [7.920992, 1.586811, 4.759218], [6.338057, 0.001355, 6.342153], [7.920992, 1.586811, 7.925087], [6.338057, 0.001355, 9.509851], [7.911004, 1.587921, 11.093187], [6.338057, 3.171257, 0.004553], [7.920992, 4.756021, 1.590009], [6.338057, 3.172025, 3.175222], [7.919454, 4.757559, 4.760756], [6.338057, 3.172108, 6.342153], [7.919454, 4.757559, 7.923549], [6.338057, 3.172025, 9.509083], [7.920992, 4.756021, 11.094297], [6.338057, 6.338955, 0.004553], [7.920992, 7.92189, 1.590009], [6.338057, 6.338955, 3.175305], [7.919454, 7.920352, 4.760756], [6.338057, 6.338955, 6.342153], [7.919454, 7.920352, 7.923549], [6.338057, 6.338955, 9.509], [7.920992, 7.92189, 11.094297], [6.338057, 9.506654, 0.004553], [7.911004, 11.089989, 1.591119], [6.338057, 9.505886, 3.175222], [7.920992, 11.091099, 4.759218], [6.338057, 9.505803, 6.342153], [7.920992, 11.091099, 7.925087], [6.338057, 9.505886, 9.509083], [7.911004, 11.089989, 11.093187], [9.491966, 0.001355, 0.004553], [11.045869, 1.631143, 1.634341], [9.499216, 0.001355, 3.180994], [11.089091, 1.587921, 4.769206], [9.505756, 0.001355, 6.342153], [11.089091, 1.587921, 7.915099], [9.499216, 0.001355, 9.503312], [11.045869, 1.631143, 11.049965], [9.499216, 3.177797, 0.004553], [11.089091, 4.766009, 1.591119], [9.503236, 3.173777, 3.176974], [11.090201, 4.756021, 4.759218], [9.504988, 3.172025, 6.342153], [11.090201, 4.756021, 7.925087], [9.503236, 3.173777, 9.507332], [11.089091, 4.766009, 11.093187], [9.505756, 6.338955, 0.004553], [11.089091, 7.911902, 1.591119], [9.504988, 6.338955, 3.175222], [11.090201, 7.92189, 4.759218], [9.504905, 6.338955, 6.342153], [11.090201, 7.92189, 7.925087], [9.504988, 6.338955, 9.509083], [11.089091, 7.911902, 11.093187], [9.499216, 9.500114, 0.004553], [11.045869, 11.046767, 1.634341], [9.503236, 9.504134, 3.176974], [11.089091, 11.089989, 4.769206], [9.504988, 9.505886, 6.342153], [11.089091, 11.089989, 7.915099], [9.503236, 9.504134, 9.507332], [11.045869, 11.046767, 11.049965]]}, "relaxed_by_dft_angstrom": {"symbols": ["Bi", "W", "W", "W", "W", "W", "W", "W", "W", "W", "W", "W", "W", "W", "W", "W", "W", "W", "W", "W", "W", "W", "W", "W", "W", "W", "W", "W", "W", "W", "W", "W", "W", "W", "W", "W", "W", "W", "W", "W", "W", "W", "W", "W", "W", "W", "W", "W", "W", "W", "W", "W", "W", "W", "W", "W", "W", "W", "W", "W", "W", "W", "W", "W", "W", "W", "W", "W", "W", "W", "W", "W", "W", "W", "W", "W", "W", "W", "W", "W", "W", "W", "W", "W", "W", "W", "W", "W", "W", "W", "W", "W", "W", "W", "W", "W", "W", "W", "W", "W", "W", "W", "W", "W", "W", "W", "W", "W", "W", "W", "W", "W", "W", "W", "W", "W", "W", "W", "W", "W", "W", "W", "W", "W", "W", "W", "W", "W"], "cell": [[12.6752, 0.0, 0.0], [0.0, 12.6752, 0.0], [0.0, 0.0, 12.6752]], "positions": [[0.000457, 0.001355, 0.004553], [1.633338, 1.634236, 1.637433], [0.000457, 0.001355, 3.187936], [1.587274, 1.588172, 4.769788], [0.000457, 0.001355, 6.342153], [1.587274, 1.588172, 7.914518], [0.000457, 0.001355, 9.49637], [1.633338, 1.634236, 11.046872], [0.000457, 3.184738, 0.004553], [1.587274, 4.76659, 1.59137], [0.000457, 3.18094, 3.184137], [1.585842, 4.75576, 4.758957], [0.000457, 3.172806, 6.342153], [1.585842, 4.75576, 7.925348], [0.000457, 3.18094, 9.500169], [1.587274, 4.76659, 11.092936], [0.000457, 6.338955, 0.004553], [1.587274, 7.91132, 1.59137], [0.000457, 6.338955, 3.176003], [1.585842, 7.922151, 4.758957], [0.000457, 6.338955, 6.342153], [1.585842, 7.922151, 7.925348], [0.000457, 6.338955, 9.508303], [1.587274, 7.91132, 11.092936], [0.000457, 9.493172, 0.004553], [1.633338, 11.043675, 1.637433], [0.000457, 9.496971, 3.184137], [1.587274, 11.089738, 4.769788], [0.000457, 9.505105, 6.342153], [1.587274, 11.089738, 7.914518], [0.000457, 9.496971, 9.500169], [1.633338, 11.043675, 11.046872], [3.18384, 0.001355, 0.004553], [4.765692, 1.588172, 1.59137], [3.180041, 0.001355, 3.184137], [4.754862, 1.58674, 4.758957], [3.171907, 0.001355, 6.342153], [4.754862, 1.58674, 7.925348], [3.180041, 0.001355, 9.500169], [4.765692, 1.588172, 11.092936], [3.180041, 3.18094, 0.004553], [4.754862, 4.75576, 1.589937], [3.173566, 3.174464, 3.177662], [4.756427, 4.757325, 4.760522], [3.171258, 3.172156, 6.342153], [4.756427, 4.757325, 7.923783], [3.173566, 3.174464, 9.506644], [4.754862, 4.75576, 11.094368], [3.171907, 6.338955, 0.004553], [4.754862, 7.922151, 1.589937], [3.171258, 6.338955, 3.175354], [4.756427, 7.920586, 4.760522], [3.174169, 6.338955, 6.342153], [4.756427, 7.920586, 7.923783], [3.171258, 6.338955, 9.508952], [4.754862, 7.922151, 11.094368], [3.180041, 9.496971, 0.004553], [4.765692, 11.089738, 1.59137], [3.173566, 9.503446, 3.177662], [4.754862, 11.091171, 4.758957], [3.171258, 9.505754, 6.342153], [4.754862, 11.091171, 7.925348], [3.173566, 9.503446, 9.506644], [4.765692, 11.089738, 11.092936], [6.338057, 0.001355, 0.004553], [7.910422, 1.588172, 1.59137], [6.338057, 0.001355, 3.176003], [7.921253, 1.58674, 4.758957], [6.338057, 0.001355, 6.342153], [7.921253, 1.58674, 7.925348], [6.338057, 0.001355, 9.508303], [7.910422, 1.588172, 11.092936], [6.338057, 3.172806, 0.004553], [7.921253, 4.75576, 1.589937], [6.338057, 3.172156, 3.175354], [7.919688, 4.757325, 4.760522], [6.338057, 3.175067, 6.342153], [7.919688, 4.757325, 7.923783], [6.338057, 3.172156, 9.508952], [7.921253, 4.75576, 11.094368], [6.338057, 6.338955, 0.004553], [7.921253, 7.922151, 1.589937], [6.338057, 6.338955, 3.178264], [7.919688, 7.920586, 4.760522], [6.338057, 6.338955, 6.342153], [7.919688, 7.920586, 7.923783], [6.338057, 6.338955, 9.506041], [7.921253, 7.922151, 11.094368], [6.338057, 9.505105, 0.004553], [7.910422, 11.089738, 1.59137], [6.338057, 9.505754, 3.175354], [7.921253, 11.091171, 4.758957], [6.338057, 9.502844, 6.342153], [7.921253, 11.091171, 7.925348], [6.338057, 9.505754, 9.508952], [7.910422, 11.089738, 11.092936], [9.492274, 0.001355, 0.004553], [11.042777, 1.634236, 1.637433], [9.496073, 0.001355, 3.184137], [11.08884, 1.588172, 4.769788], [9.504207, 0.001355, 6.342153], [11.08884, 1.588172, 7.914518], [9.496073, 0.001355, 9.500169], [11.042777, 1.634236, 11.046872], [9.496073, 3.18094, 0.004553], [11.08884, 4.76659, 1.59137], [9.502548, 3.174464, 3.177662], [11.090273, 4.75576, 4.758957], [9.504856, 3.172156, 6.342153], [11.090273, 4.75576, 7.925348], [9.502548, 3.174464, 9.506644], [11.08884, 4.76659, 11.092936], [9.504207, 6.338955, 0.004553], [11.08884, 7.91132, 1.59137], [9.504856, 6.338955, 3.175354], [11.090273, 7.922151, 4.758957], [9.501946, 6.338955, 6.342153], [11.090273, 7.922151, 7.925348], [9.504856, 6.338955, 9.508952], [11.08884, 7.91132, 11.092936], [9.496073, 9.496971, 0.004553], [11.042777, 11.043675, 1.637433], [9.502548, 9.503446, 3.177662], [11.08884, 11.089738, 4.769788], [9.504856, 9.505754, 6.342153], [11.08884, 11.089738, 7.914518], [9.502548, 9.503446, 9.506644], [11.042777, 11.043675, 11.046872]]}}, {"cell": "clean Σ3(111) tilt boundary", "k_mesh": [5, 5, 2], "energy_eV": -998118.0298213629, "stress_GPa": [[3.2011, 0.0045, -0.0], [0.0045, 3.2063, 0.0], [-0.0, 0.0, 0.6049]], "total_site_moment_bohr_magnetons": 0.0, "start_made_by": "relaxation in the learned potential PET-OMat", "start_angstrom": {"symbols": ["W", "W", "W", "W", "W", "W", "W", "W", "W", "W", "W", "W", "W", "W", "W", "W", "W", "W", "W", "W", "W", "W", "W", "W", "W", "W", "W", "W", "W", "W", "W", "W", "W", "W", "W", "W", "W", "W", "W", "W", "W", "W", "W", "W", "W", "W", "W", "W", "W", "W", "W", "W", "W", "W", "W", "W", "W", "W", "W", "W", "W", "W", "W", "W", "W", "W", "W", "W", "W", "W", "W", "W", "W", "W", "W", "W", "W", "W", "W", "W", "W", "W", "W", "W", "W", "W", "W", "W", "W", "W", "W", "W", "W", "W", "W", "W"], "cell": [[8.96272, -0.0, -0.0], [4.48136, 7.761943, -0.0], [-2.24068, 1.293657, 22.683283]], "positions": [[3.373783, 1.951391, 17.48035], [5.614534, 3.245007, 18.725477], [7.855053, 4.538757, 19.48855], [3.374066, 1.951228, 20.377689], [5.614447, 3.245057, 21.345914], [7.854928, 4.538829, 22.229298], [1.132801, 0.657908, 0.478503], [3.373283, 1.95168, 1.361887], [5.613664, 3.245509, 2.330112], [1.132676, 0.65798, 3.219251], [3.373195, 1.95173, 3.982324], [5.613946, 3.245346, 5.227451], [5.614208, 3.245195, 16.236951], [3.373164, 4.539063, 15.473301], [3.37325, 1.951699, 14.583852], [5.613972, 3.245331, 13.614098], [3.37338, 4.538938, 12.741907], [3.373524, 1.95154, 11.819066], [5.614205, 3.245197, 10.888735], [1.132989, 0.657799, 9.965894], [3.373757, 1.951406, 9.093703], [5.614479, 3.245039, 8.123949], [1.133206, 0.657674, 7.2345], [3.373521, 1.951542, 6.47085], [5.614463, 5.832362, 17.48035], [7.855214, 7.125979, 18.725477], [10.095733, 8.419729, 19.48855], [5.614745, 5.832199, 20.377689], [7.855127, 7.126029, 21.345914], [10.095608, 8.419801, 22.229298], [3.373481, 4.538879, 0.478503], [5.613963, 5.832651, 1.361887], [7.854344, 7.126481, 2.330112], [3.373356, 4.538952, 3.219251], [5.613875, 5.832702, 3.982324], [7.854626, 7.126318, 5.227451], [7.854888, 7.126167, 16.236951], [5.613844, 8.420034, 15.473301], [5.61393, 5.83267, 14.583852], [7.854652, 7.126303, 13.614098], [5.61406, 8.419909, 12.741907], [5.614204, 5.832512, 11.819066], [7.854885, 7.126169, 10.888735], [3.373669, 4.538771, 9.965894], [5.614437, 5.832377, 9.093703], [7.855159, 7.12601, 8.123949], [3.373886, 4.538646, 7.2345], [5.614201, 5.832514, 6.47085], [-1.107577, 1.951391, 17.48035], [1.133174, 3.245007, 18.725477], [3.373693, 4.538757, 19.48855], [-1.107294, 1.951228, 20.377689], [1.133087, 3.245057, 21.345914], [3.373568, 4.538829, 22.229298], [5.614161, 0.657908, 0.478503], [7.854642, 1.95168, 1.361887], [10.095024, 3.245509, 2.330112], [5.614036, 0.65798, 3.219251], [7.854555, 1.95173, 3.982324], [10.095306, 3.245346, 5.227451], [1.132848, 3.245195, 16.236951], [7.854524, 4.539063, 15.473301], [7.85461, 1.951699, 14.583852], [1.132612, 3.245331, 13.614098], [7.85474, 4.538938, 12.741907], [7.854884, 1.95154, 11.819066], [1.132845, 3.245197, 10.888735], [5.614349, 0.657799, 9.965894], [7.855117, 1.951406, 9.093703], [1.133119, 3.245039, 8.123949], [5.614566, 0.657674, 7.2345], [7.854881, 1.951542, 6.47085], [1.133103, 5.832362, 17.48035], [3.373854, 7.125979, 18.725477], [5.614373, 8.419729, 19.48855], [1.133386, 5.832199, 20.377689], [3.373767, 7.126029, 21.345914], [5.614248, 8.419801, 22.229298], [7.854841, 4.538879, 0.478503], [10.095322, 5.832651, 1.361887], [12.335704, 7.126481, 2.330112], [7.854716, 4.538952, 3.219251], [10.095235, 5.832702, 3.982324], [12.335986, 7.126318, 5.227451], [3.373528, 7.126167, 16.236951], [10.095204, 8.420034, 15.473301], [10.09529, 5.83267, 14.583852], [3.373292, 7.126303, 13.614098], [10.09542, 8.419909, 12.741907], [10.095564, 5.832512, 11.819066], [3.373525, 7.126169, 10.888735], [7.855029, 4.538771, 9.965894], [10.095797, 5.832377, 9.093703], [3.373799, 7.12601, 8.123949], [7.855245, 4.538646, 7.2345], [10.095561, 5.832514, 6.47085]]}, "relaxed_by_dft_angstrom": {"symbols": ["W", "W", "W", "W", "W", "W", "W", "W", "W", "W", "W", "W", "W", "W", "W", "W", "W", "W", "W", "W", "W", "W", "W", "W", "W", "W", "W", "W", "W", "W", "W", "W", "W", "W", "W", "W", "W", "W", "W", "W", "W", "W", "W", "W", "W", "W", "W", "W", "W", "W", "W", "W", "W", "W", "W", "W", "W", "W", "W", "W", "W", "W", "W", "W", "W", "W", "W", "W", "W", "W", "W", "W", "W", "W", "W", "W", "W", "W", "W", "W", "W", "W", "W", "W", "W", "W", "W", "W", "W", "W", "W", "W", "W", "W", "W", "W"], "cell": [[8.96272, 0.0, 0.0], [4.48136, 7.761943, 0.0], [-2.24068, 1.293657, 22.683283]], "positions": [[3.37345, 1.951583, 17.48807], [5.614173, 3.245215, 18.728719], [7.8549, 4.538845, 19.471028], [3.373553, 1.951524, 20.388191], [5.614162, 3.245222, 21.335154], [7.854886, 4.538853, 22.244527], [1.132843, 0.657884, 0.463274], [3.373567, 1.951516, 1.372647], [5.614177, 3.245213, 2.31961], [1.132829, 0.657892, 3.236773], [3.373556, 1.951522, 3.979082], [5.61428, 3.245154, 5.219731], [5.614155, 3.245226, 16.237531], [3.373458, 4.538893, 15.479676], [3.373469, 1.951572, 14.577424], [5.614112, 3.245251, 13.626086], [3.373487, 4.538876, 12.730171], [3.373558, 1.951521, 11.828872], [5.614171, 3.245217, 10.878929], [1.132883, 0.657861, 9.97763], [3.373617, 1.951486, 9.081715], [5.614261, 3.245165, 8.130377], [1.132911, 0.657844, 7.228125], [3.373575, 1.951511, 6.47027], [5.61413, 5.832555, 17.48807], [7.854853, 7.126187, 18.728719], [10.09558, 8.419817, 19.471028], [5.614233, 5.832495, 20.388191], [7.854842, 7.126193, 21.335154], [10.095566, 8.419825, 22.244527], [3.373523, 4.538855, 0.463274], [5.614247, 5.832487, 1.372647], [7.854857, 7.126185, 2.31961], [3.373509, 4.538863, 3.236773], [5.614236, 5.832494, 3.979082], [7.85496, 7.126125, 5.219731], [7.854835, 7.126198, 16.237531], [5.614138, 8.419864, 15.479676], [5.614149, 5.832544, 14.577424], [7.854792, 7.126222, 13.626086], [5.614167, 8.419848, 12.730171], [5.614238, 5.832492, 11.828872], [7.854851, 7.126188, 10.878929], [3.373563, 4.538832, 9.97763], [5.614297, 5.832458, 9.081715], [7.854941, 7.126136, 8.130377], [3.373591, 4.538816, 7.228125], [5.614255, 5.832483, 6.47027], [-1.10791, 1.951583, 17.48807], [1.132813, 3.245215, 18.728719], [3.37354, 4.538845, 19.471028], [-1.107807, 1.951524, 20.388191], [1.132802, 3.245222, 21.335154], [3.373526, 4.538853, 22.244527], [5.614203, 0.657884, 0.463274], [7.854927, 1.951516, 1.372647], [10.095537, 3.245213, 2.31961], [5.614189, 0.657892, 3.236773], [7.854916, 1.951522, 3.979082], [10.09564, 3.245154, 5.219731], [1.132795, 3.245226, 16.237531], [7.854818, 4.538893, 15.479676], [7.854829, 1.951572, 14.577424], [1.132752, 3.245251, 13.626086], [7.854847, 4.538876, 12.730171], [7.854918, 1.951521, 11.828872], [1.132811, 3.245217, 10.878929], [5.614243, 0.657861, 9.97763], [7.854977, 1.951486, 9.081715], [1.132901, 3.245165, 8.130377], [5.614271, 0.657844, 7.228125], [7.854935, 1.951511, 6.47027], [1.13277, 5.832555, 17.48807], [3.373493, 7.126187, 18.728719], [5.61422, 8.419817, 19.471028], [1.132873, 5.832495, 20.388191], [3.373482, 7.126193, 21.335154], [5.614206, 8.419825, 22.244527], [7.854883, 4.538855, 0.463274], [10.095607, 5.832487, 1.372647], [12.336217, 7.126185, 2.31961], [7.854869, 4.538863, 3.236773], [10.095596, 5.832494, 3.979082], [12.33632, 7.126125, 5.219731], [3.373475, 7.126198, 16.237531], [10.095498, 8.419864, 15.479676], [10.095509, 5.832544, 14.577424], [3.373432, 7.126222, 13.626086], [10.095527, 8.419848, 12.730171], [10.095598, 5.832492, 11.828872], [3.373491, 7.126188, 10.878929], [7.854923, 4.538832, 9.97763], [10.095657, 5.832458, 9.081715], [3.373581, 7.126136, 8.130377], [7.854951, 4.538816, 7.228125], [10.095615, 5.832483, 6.47027]]}}, {"cell": "Σ3(111) tilt boundary with one Bi", "site": "in place of one W, 0.0 Å from site 3, 14 neighbours at 2.94–3.32 Å and the next at 4.48", "energy_from_the_grain_eV": -2.542, "k_mesh": [5, 5, 2], "energy_eV": -1000130.4407081762, "stress_GPa": [[1.9173, 0.001, -0.0012], [0.001, 1.9184, 0.0007], [-0.0012, 0.0007, -1.055]], "total_site_moment_bohr_magnetons": 0.0, "start_made_by": "relaxation in the learned potential PET-OMat", "start_angstrom": {"symbols": ["W", "W", "W", "W", "W", "W", "W", "W", "W", "W", "W", "W", "W", "W", "W", "W", "W", "W", "W", "W", "W", "W", "W", "W", "W", "W", "W", "W", "W", "W", "W", "W", "W", "W", "W", "W", "W", "W", "W", "W", "W", "W", "W", "W", "W", "W", "W", "W", "W", "W", "W", "W", "W", "W", "W", "W", "W", "W", "W", "Bi", "W", "W", "W", "W", "W", "W", "W", "W", "W", "W", "W", "W", "W", "W", "W", "W", "W", "W", "W", "W", "W", "W", "W", "W", "W", "W", "W", "W", "W", "W", "W", "W", "W", "W", "W", "W"], "cell": [[8.96272, 0.0, 0.0], [4.48136, 7.761943, 0.0], [-2.24068, 1.293657, 22.683283]], "positions": [[3.374945, 1.955161, 17.49004], [5.615697, 3.248019, 18.727215], [7.856746, 4.542221, 19.457113], [3.375817, 1.954659, 20.378463], [5.616429, 3.248541, 21.325491], [7.857043, 4.542048, 22.230504], [1.135018, 0.657699, 0.441878], [3.384805, 1.949469, 1.352363], [5.616323, 3.257369, 2.29016], [1.134804, 0.645937, 3.202196], [3.425093, 1.926208, 3.95164], [5.6162, 3.283901, 5.224455], [5.613779, 3.250047, 16.243056], [3.373435, 4.543723, 15.49204], [3.37384, 1.955799, 14.59291], [5.614149, 3.249509, 13.640748], [3.372286, 4.542466, 12.750018], [3.373739, 1.955858, 11.848809], [5.614297, 3.252801, 10.903347], [1.133008, 0.658497, 10.007455], [3.38307, 1.950469, 9.110725], [5.613968, 3.258195, 8.169383], [1.13206, 0.64729, 7.271459], [3.421053, 1.928541, 6.507505], [5.615271, 5.836337, 17.490586], [7.857034, 7.130128, 18.727215], [10.097537, 8.423128, 19.462627], [5.618117, 5.834694, 20.377089], [7.856947, 7.129232, 21.325491], [10.100523, 8.421405, 22.228136], [3.378617, 4.543725, 0.441878], [5.616307, 5.83574, 1.364439], [7.849248, 7.12491, 2.29016], [3.388696, 4.549792, 3.202196], [5.616723, 5.8355, 3.981645], [7.82621, 7.111751, 5.224455], [7.854318, 7.130775, 16.243056], [5.61379, 8.424132, 15.49204], [5.614144, 5.836989, 14.59229], [7.854969, 7.130723, 13.640748], [5.614305, 8.425756, 12.750018], [5.614468, 5.8368, 11.850227], [7.852192, 7.128948, 10.903347], [3.37692, 4.545067, 10.007455], [5.614427, 5.836825, 9.099163], [7.847357, 7.126537, 8.169383], [3.386151, 4.551491, 7.271459], [5.613752, 5.837214, 6.478229], [-1.106482, 1.954842, 17.490427], [1.135721, 3.247978, 18.727178], [3.375495, 4.542265, 19.462362], [-1.105572, 1.956453, 20.377064], [1.134514, 3.248675, 21.325411], [3.375839, 4.545146, 22.2279], [5.616359, 0.66108, 0.44575], [7.847367, 1.94932, 1.352679], [10.09793, 3.248272, 2.246536], [5.615647, 0.661492, 3.230851], [7.808168, 1.925772, 3.951246], [10.095995, 3.24939, 5.224914], [1.132437, 3.249874, 16.242872], [7.854152, 4.543719, 15.492049], [7.854419, 1.955781, 14.59292], [1.132763, 3.249687, 13.643454], [7.856446, 4.542395, 12.750028], [7.855073, 1.955713, 11.848869], [1.132944, 3.249581, 10.901056], [5.614138, 0.662363, 10.003069], [7.845225, 1.950158, 9.111137], [1.132468, 3.249857, 8.214448], [5.613255, 0.662871, 7.241405], [7.805929, 1.928176, 6.507387], [1.134507, 5.836351, 17.490427], [3.375751, 7.129325, 18.727335], [5.616082, 8.423075, 19.462362], [1.133568, 5.834758, 20.377064], [3.375549, 7.12944, 21.324744], [5.613759, 8.421338, 22.2279], [7.853877, 4.543878, 0.442209], [10.097575, 5.846794, 1.352679], [12.346304, 7.124803, 2.290244], [7.844411, 4.549342, 3.202969], [10.098368, 5.892516, 3.951246], [12.368579, 7.111942, 5.224142], [3.373153, 7.130825, 16.243154], [10.095141, 8.424512, 15.491758], [10.095505, 5.837456, 14.59292], [3.373326, 7.130725, 13.64084], [10.095646, 8.424221, 12.748922], [10.095892, 5.836923, 11.848869], [3.376631, 7.128816, 10.903257], [7.851514, 4.545242, 10.007449], [10.095777, 5.84823, 9.111137], [3.38078, 7.126421, 8.169557], [7.841571, 4.550982, 7.271348], [10.095167, 5.893252, 6.507387]]}, "relaxed_by_dft_angstrom": {"symbols": ["W", "W", "W", "W", "W", "W", "W", "W", "W", "W", "W", "W", "W", "W", "W", "W", "W", "W", "W", "W", "W", "W", "W", "W", "W", "W", "W", "W", "W", "W", "W", "W", "W", "W", "W", "W", "W", "W", "W", "W", "W", "W", "W", "W", "W", "W", "W", "W", "W", "W", "W", "W", "W", "W", "W", "W", "W", "W", "W", "Bi", "W", "W", "W", "W", "W", "W", "W", "W", "W", "W", "W", "W", "W", "W", "W", "W", "W", "W", "W", "W", "W", "W", "W", "W", "W", "W", "W", "W", "W", "W", "W", "W", "W", "W", "W", "W"], "cell": [[8.96272, 0.0, 0.0], [4.48136, 7.761943, 0.0], [-2.24068, 1.293657, 22.683283]], "positions": [[3.374364, 1.955497, 17.495041], [5.613031, 3.246294, 18.723894], [7.856488, 4.54237, 19.452358], [3.375301, 1.954956, 20.373036], [5.614624, 3.247962, 21.322672], [7.85666, 4.54227, 22.21976], [1.134669, 0.661728, 0.446327], [3.389331, 1.946856, 1.339152], [5.615956, 3.254001, 2.290575], [1.134645, 0.646108, 3.184708], [3.425051, 1.926233, 3.948495], [5.615527, 3.30004, 5.223388], [5.616648, 3.251857, 16.243088], [3.374361, 4.543686, 15.497187], [3.374366, 1.955496, 14.600382], [5.614283, 3.250243, 13.642172], [3.372173, 4.541867, 12.757407], [3.374277, 1.955547, 11.851953], [5.614454, 3.25234, 10.910521], [1.133107, 0.662159, 10.003445], [3.388613, 1.94727, 9.124712], [5.614406, 3.253498, 8.168205], [1.133248, 0.647806, 7.283853], [3.424007, 1.926835, 6.510804], [5.614224, 5.836942, 17.487487], [7.857194, 7.133298, 18.723894], [10.097896, 8.422921, 19.461707], [5.618715, 5.834349, 20.367713], [7.856546, 7.131085, 21.322672], [10.100507, 8.421414, 22.218615], [3.374954, 4.542014, 0.446327], [5.615947, 5.835947, 1.360276], [7.851983, 7.126912, 2.290575], [3.388468, 4.549844, 3.184708], [5.615786, 5.83604, 3.97721], [7.811897, 7.104264, 5.223388], [7.854185, 7.127385, 16.243088], [5.614285, 8.423348, 15.497187], [5.613725, 5.83723, 14.592587], [7.8544, 7.13024, 13.642172], [5.614766, 8.426153, 12.757407], [5.614297, 5.8369, 11.843928], [7.85267, 7.129044, 10.910521], [3.373799, 4.543151, 10.003445], [5.6143, 5.836898, 9.105047], [7.851643, 7.128506, 8.168205], [3.386299, 4.550206, 7.283853], [5.614667, 5.836686, 6.485139], [-1.10678, 1.954265, 17.490525], [1.137589, 3.246899, 18.722602], [3.375347, 4.543293, 19.460605], [-1.105925, 1.958091, 20.368231], [1.13594, 3.247851, 21.322259], [3.375364, 4.545924, 22.218484], [5.615892, 0.66135, 0.444046], [7.842626, 1.946821, 1.339047], [10.097427, 3.248563, 2.265666], [5.615853, 0.661372, 3.227101], [7.806817, 1.926181, 3.948219], [10.096653, 3.24901, 5.229079], [1.130755, 3.250845, 16.241557], [7.854481, 4.543529, 15.494017], [7.854284, 1.954745, 14.597499], [1.133227, 3.249418, 13.643209], [7.856669, 4.542266, 12.756524], [7.854533, 1.955466, 11.851494], [1.133037, 3.249527, 10.911317], [5.61443, 0.662194, 10.007146], [7.840491, 1.947092, 9.124375], [1.133219, 3.249422, 8.195492], [5.61476, 0.662003, 7.242238], [7.805383, 1.926979, 6.510551], [1.134859, 5.836897, 17.490525], [3.374684, 7.129941, 18.727472], [5.615118, 8.42269, 19.460605], [1.131973, 5.834244, 20.368231], [3.375305, 7.129582, 21.33089], [5.612848, 8.42136, 22.218484], [7.856897, 4.542134, 0.446575], [10.097368, 5.852149, 1.339047], [12.342758, 7.126849, 2.290529], [7.843413, 4.549919, 3.184433], [10.097338, 5.893481, 3.948219], [12.381298, 7.104598, 5.223491], [3.374606, 7.129986, 16.246272], [10.095868, 8.424092, 15.496837], [10.096335, 5.838091, 14.597499], [3.37433, 7.130145, 13.643027], [10.095341, 8.424396, 12.756852], [10.095835, 5.837515, 11.851494], [3.376117, 7.129113, 10.910992], [7.855171, 4.543131, 10.003129], [10.096066, 5.853863, 9.124375], [3.377237, 7.128467, 8.168128], [7.842781, 4.550284, 7.284013], [10.09593, 5.894324, 6.510551]]}}, {"cell": "Σ3(111) tilt boundary with one Bi", "site": "in place of one W, 0.4 Å from site 2, 3 neighbours at 2.74 Å and the next at 2.98", "energy_from_the_grain_eV": -1.896, "k_mesh": [5, 5, 2], "energy_eV": -1000129.8095061313, "stress_GPa": [[1.8603, 0.001, -0.0012], [0.001, 1.8615, 0.0007], [-0.0012, 0.0007, -0.6094]], "total_site_moment_bohr_magnetons": 0.0, "start_made_by": "relaxation in the learned potential PET-OMat", "start_angstrom": {"symbols": ["W", "W", "W", "W", "W", "W", "W", "W", "W", "Bi", "W", "W", "W", "W", "W", "W", "W", "W", "W", "W", "W", "W", "W", "W", "W", "W", "W", "W", "W", "W", "W", "W", "W", "W", "W", "W", "W", "W", "W", "W", "W", "W", "W", "W", "W", "W", "W", "W", "W", "W", "W", "W", "W", "W", "W", "W", "W", "W", "W", "W", "W", "W", "W", "W", "W", "W", "W", "W", "W", "W", "W", "W", "W", "W", "W", "W", "W", "W", "W", "W", "W", "W", "W", "W", "W", "W", "W", "W", "W", "W", "W", "W", "W", "W", "W", "W"], "cell": [[8.96272, 0.0, 0.0], [4.48136, 7.761943, 0.0], [-2.24068, 1.293657, 22.683283]], "positions": [[3.374874, 1.954554, 17.484405], [5.620353, 3.246089, 18.721242], [7.855872, 4.541647, 19.465496], [3.374896, 1.958694, 20.375866], [5.61317, 3.250237, 21.319239], [7.856155, 4.54576, 22.236235], [1.134387, 0.661434, 0.439741], [3.364172, 1.949572, 1.35175], [5.615571, 3.248849, 2.259484], [1.13431, 0.661479, 3.806049], [3.49602, 2.024819, 3.980189], [5.615801, 3.248717, 5.191686], [5.61396, 3.24978, 16.234375], [3.37409, 4.542969, 15.480879], [3.37443, 1.955231, 14.580818], [5.614931, 3.24922, 13.627759], [3.374652, 4.542645, 12.735226], [3.374771, 1.955459, 11.836173], [5.615071, 3.249139, 10.883335], [1.133704, 0.661828, 9.996438], [3.374685, 1.955729, 9.094886], [5.614927, 3.249223, 8.115999], [1.133324, 0.662046, 7.27572], [3.35495, 1.944891, 6.486635], [5.616115, 5.836498, 17.484405], [7.856015, 7.129957, 18.725134], [10.097485, 8.424235, 19.465496], [5.612542, 5.834409, 20.375866], [7.85576, 7.130104, 21.32656], [10.094065, 8.421934, 22.236235], [3.375678, 4.542052, 0.43123], [5.615079, 5.848258, 1.35175], [7.880309, 7.115932, 2.297808], [3.37069, 4.544932, 3.209246], [5.615837, 5.69645, 3.980189], [7.926725, 7.089133, 5.25507], [7.855335, 7.13035, 16.237374], [5.61448, 8.424109, 15.482245], [5.615307, 5.836545, 14.580818], [7.855933, 7.130005, 13.630116], [5.615119, 8.42374, 12.738148], [5.615281, 5.836134, 11.836173], [7.857041, 7.129365, 10.887866], [3.377633, 4.540924, 9.986175], [5.615003, 5.836074, 9.094886], [7.859537, 7.127924, 8.148808], [3.379977, 4.53957, 7.241698], [5.614522, 5.858584, 6.486635], [-1.106483, 1.9552, 17.486434], [1.129129, 3.246055, 18.721639], [3.374524, 4.542718, 19.452776], [-1.10656, 1.955246, 20.397977], [1.135735, 3.250241, 21.319367], [3.374878, 4.542513, 22.236096], [5.615445, 0.662856, 0.431063], [7.866559, 1.949242, 1.351323], [10.096757, 3.276139, 2.298431], [5.615518, 0.656954, 3.209046], [7.735434, 2.024946, 3.979433], [10.097162, 3.331246, 5.256248], [1.133781, 3.249972, 16.234843], [7.855133, 4.54286, 15.481575], [7.85554, 1.955603, 14.58039], [1.133554, 3.249587, 13.629363], [7.855558, 4.542618, 12.73544], [7.85566, 1.955534, 11.836222], [1.133795, 3.250615, 10.887671], [5.61508, 0.665561, 9.986343], [7.855256, 1.955766, 9.09497], [1.133402, 3.25416, 8.148802], [5.614326, 0.66963, 7.241597], [7.87502, 1.944357, 6.486527], [1.133564, 5.836538, 17.484383], [3.374771, 7.13562, 18.721639], [5.614286, 8.42422, 19.465835], [1.137017, 5.834544, 20.375892], [3.374448, 7.127806, 21.319367], [5.618106, 8.422015, 22.236511], [7.855045, 4.541956, 0.431063], [10.09673, 5.83628, 1.367971], [12.313891, 7.116328, 2.298431], [7.860192, 4.544843, 3.209046], [10.09678, 5.836252, 3.987729], [12.266369, 7.088423, 5.256248], [3.373705, 7.129632, 16.234843], [10.096066, 8.42427, 15.481575], [10.096036, 5.836682, 14.580973], [3.373925, 7.130022, 13.629363], [10.096489, 8.424024, 12.73544], [10.096491, 5.836417, 11.836432], [3.373155, 7.129299, 10.887671], [7.85252, 4.540919, 9.986343], [10.096227, 5.83657, 9.092788], [3.369888, 7.127867, 8.148802], [7.848618, 4.539537, 7.241597], [10.095237, 5.837143, 6.48015]]}, "relaxed_by_dft_angstrom": {"symbols": ["W", "W", "W", "W", "W", "W", "W", "W", "W", "Bi", "W", "W", "W", "W", "W", "W", "W", "W", "W", "W", "W", "W", "W", "W", "W", "W", "W", "W", "W", "W", "W", "W", "W", "W", "W", "W", "W", "W", "W", "W", "W", "W", "W", "W", "W", "W", "W", "W", "W", "W", "W", "W", "W", "W", "W", "W", "W", "W", "W", "W", "W", "W", "W", "W", "W", "W", "W", "W", "W", "W", "W", "W", "W", "W", "W", "W", "W", "W", "W", "W", "W", "W", "W", "W", "W", "W", "W", "W", "W", "W", "W", "W", "W", "W", "W", "W"], "cell": [[8.96272, 0.0, 0.0], [4.48136, 7.761943, 0.0], [-2.24068, 1.293657, 22.683283]], "positions": [[3.374859, 1.953459, 17.484486], [5.626297, 3.242657, 18.714447], [7.856405, 4.544019, 19.472976], [3.374845, 1.961048, 20.367706], [5.611868, 3.250988, 21.321201], [7.856083, 4.547197, 22.224622], [1.133951, 0.661685, 0.440638], [3.361436, 1.94756, 1.352402], [5.61555, 3.248862, 2.265627], [1.134125, 0.661585, 3.690189], [3.491607, 2.022971, 3.989239], [5.615239, 3.249042, 5.158684], [5.60979, 3.252188, 16.231345], [3.374795, 4.542562, 15.479466], [3.374189, 1.953964, 14.583916], [5.614684, 3.249362, 13.624951], [3.374725, 4.542603, 12.739949], [3.373296, 1.95451, 11.837324], [5.614759, 3.249319, 10.889503], [1.133501, 0.661946, 9.992733], [3.375616, 1.955989, 9.101847], [5.614893, 3.249241, 8.105696], [1.133298, 0.662063, 7.293106], [3.342551, 1.936911, 6.488751], [5.617056, 5.837058, 17.484486], [7.855655, 7.130166, 18.722543], [10.095698, 8.422589, 19.472976], [5.610478, 5.833276, 20.367706], [7.855986, 7.129974, 21.329765], [10.092785, 8.421279, 22.224622], [3.379502, 4.539845, 0.436765], [5.615453, 5.851633, 1.352402], [7.892413, 7.108943, 2.294826], [3.369678, 4.545517, 3.196413], [5.615231, 5.701196, 3.989239], [7.919022, 7.09358, 5.263335], [7.856592, 7.129624, 16.236337], [5.613226, 8.424832, 15.486202], [5.616284, 5.837386, 14.583916], [7.856421, 7.129723, 13.63309], [5.614094, 8.424331, 12.743534], [5.615364, 5.837887, 11.837324], [7.857757, 7.128952, 10.895868], [3.381655, 4.538601, 9.986272], [5.615243, 5.835138, 9.101847], [7.859675, 7.127844, 8.158948], [3.379523, 4.539833, 7.248165], [5.615234, 5.873313, 6.488751], [-1.107412, 1.955737, 17.503329], [1.12299, 3.241959, 18.715695], [3.374303, 4.542846, 19.45029], [-1.106656, 1.9553, 20.394506], [1.137542, 3.250781, 21.321537], [3.374715, 4.542608, 22.232875], [5.615543, 0.667109, 0.436851], [7.869419, 1.94759, 1.35209], [10.096748, 3.290831, 2.294651], [5.615362, 0.655746, 3.196415], [7.73935, 2.022685, 3.989084], [10.096593, 3.321938, 5.262548], [1.138863, 3.253529, 16.23278], [7.85498, 4.540729, 15.484831], [7.855633, 1.95555, 14.588374], [1.133623, 3.250372, 13.629345], [7.85496, 4.541598, 12.741024], [7.856412, 1.9551, 11.83754], [1.133704, 3.2519, 10.895462], [5.614956, 0.670487, 9.986556], [7.854474, 1.956218, 9.102351], [1.133691, 3.254048, 8.158524], [5.615205, 0.667948, 7.24846], [7.887415, 1.9372, 6.488178], [1.131886, 5.837506, 17.481406], [3.375248, 7.142985, 18.715695], [5.616445, 8.422974, 19.473333], [1.138995, 5.833402, 20.367302], [3.374884, 7.12597, 21.321537], [5.619412, 8.421261, 22.225087], [7.85141, 4.539744, 0.436851], [10.096805, 5.836237, 1.356387], [12.301163, 7.108989, 2.294651], [7.86116, 4.545583, 3.196415], [10.096884, 5.836191, 4.002072], [12.274146, 7.09357, 5.262548], [3.373165, 7.123453, 16.23278], [10.097835, 8.425468, 15.484831], [10.094776, 5.837408, 14.58074], [3.373279, 7.129569, 13.629345], [10.097073, 8.425051, 12.741024], [10.09588, 5.836771, 11.834688], [3.371996, 7.128735, 10.895462], [7.848191, 4.538563, 9.986556], [10.096079, 5.836656, 9.09965], [3.370129, 7.127673, 8.158524], [7.850515, 4.539617, 7.24846], [10.096146, 5.836617, 6.488443]]}}, {"cell": "clean Σ5(310) tilt boundary", "k_mesh": [4, 3, 2], "energy_eV": -1122879.6833611936, "stress_GPa": [[5.3505, -0.0, -0.0], [-0.0, 3.3657, -0.0], [-0.0, -0.0, 0.2856]], "total_site_moment_bohr_magnetons": 0.0, "start_made_by": "relaxation in the learned potential PET-OMat", "start_angstrom": {"symbols": ["W", "W", "W", "W", "W", "W", "W", "W", "W", "W", "W", "W", "W", "W", "W", "W", "W", "W", "W", "W", "W", "W", "W", "W", "W", "W", "W", "W", "W", "W", "W", "W", "W", "W", "W", "W", "W", "W", "W", "W", "W", "W", "W", "W", "W", "W", "W", "W", "W", "W", "W", "W", "W", "W", "W", "W", "W", "W", "W", "W", "W", "W", "W", "W", "W", "W", "W", "W", "W", "W", "W", "W", "W", "W", "W", "W", "W", "W", "W", "W", "W", "W", "W", "W", "W", "W", "W", "W", "W", "W", "W", "W", "W", "W", "W", "W", "W", "W", "W", "W", "W", "W", "W", "W", "W", "W", "W", "W"], "cell": [[9.5064, 0.0, 0.0], [0.0, 10.020625, -0.0], [0.0, 0.0, 18.675206]], "positions": [[2.373036, 4.049415, 14.532093], [3.667235, 2.016267, 15.774028], [3.725442, 5.015273, 16.673245], [2.123932, 3.023642, 17.701114], [0.545757, 0.999343, 0.038928], [3.714557, 4.023416, 1.012449], [2.123932, 1.999118, 2.02547], [2.141042, 5.017799, 3.053339], [3.667235, 3.006492, 3.952556], [1.078836, 2.016267, 13.290159], [2.605029, 0.00496, 12.390942], [2.622139, 3.023642, 11.363073], [1.031514, 0.999343, 10.350052], [8.953514, 9.033728, 9.376531], [2.622139, 1.999118, 8.363511], [1.020629, 0.007487, 7.335642], [1.078836, 3.006492, 6.436425], [2.373036, 0.973344, 5.19449], [3.957436, 9.059728, 14.532093], [5.251635, 7.02658, 15.774028], [5.309842, 0.00496, 16.673245], [3.708332, 8.033954, 17.701114], [2.130157, 6.009656, 0.038928], [5.298957, 9.033728, 1.012449], [3.708332, 7.00943, 2.02547], [3.725442, 0.007487, 3.053339], [5.251635, 8.016805, 3.952556], [2.663236, 7.02658, 13.290159], [4.189429, 5.015273, 12.390942], [4.206539, 8.033954, 11.363073], [2.615914, 6.009656, 10.350052], [1.031514, 4.023416, 9.376531], [4.206539, 7.00943, 8.363511], [2.605029, 5.017799, 7.335642], [2.663236, 8.016805, 6.436425], [3.957436, 5.983657, 5.19449], [5.541836, 4.049415, 14.532093], [6.836035, 2.016267, 15.774028], [6.894242, 5.015273, 16.673245], [5.292732, 3.023642, 17.701114], [3.714557, 0.999343, 0.038928], [6.883357, 4.023416, 1.012449], [5.292732, 1.999118, 2.02547], [5.309842, 5.017799, 3.053339], [6.836035, 3.006492, 3.952556], [4.247636, 2.016267, 13.290159], [5.773829, 0.00496, 12.390942], [5.790939, 3.023642, 11.363073], [4.200314, 0.999343, 10.350052], [2.615914, 9.033728, 9.376531], [5.790939, 1.999118, 8.363511], [4.189429, 0.007487, 7.335642], [4.247636, 3.006492, 6.436425], [5.541836, 0.973344, 5.19449], [7.126236, 9.059728, 14.532093], [8.420435, 7.02658, 15.774028], [8.478642, 0.00496, 16.673245], [6.877132, 8.033954, 17.701114], [5.298957, 6.009656, 0.038928], [8.467757, 9.033728, 1.012449], [6.877132, 7.00943, 2.02547], [6.894242, 0.007487, 3.053339], [8.420435, 8.016805, 3.952556], [5.832036, 7.02658, 13.290159], [7.358229, 5.015273, 12.390942], [7.375339, 8.033954, 11.363073], [5.784714, 6.009656, 10.350052], [4.200314, 4.023416, 9.376531], [7.375339, 7.00943, 8.363511], [5.773829, 5.017799, 7.335642], [5.832036, 8.016805, 6.436425], [7.126236, 5.983657, 5.19449], [8.710636, 4.049415, 14.532093], [0.498435, 2.016267, 15.774028], [0.556642, 5.015273, 16.673245], [8.461532, 3.023642, 17.701114], [6.883357, 0.999343, 0.038928], [0.545757, 4.023416, 1.012449], [8.461532, 1.999118, 2.02547], [8.478642, 5.017799, 3.053339], [0.498435, 3.006492, 3.952556], [7.416436, 2.016267, 13.290159], [8.942629, 0.00496, 12.390942], [8.959739, 3.023642, 11.363073], [7.369114, 0.999343, 10.350052], [5.784714, 9.033728, 9.376531], [8.959739, 1.999118, 8.363511], [7.358229, 0.007487, 7.335642], [7.416436, 3.006492, 6.436425], [8.710636, 0.973344, 5.19449], [0.788636, 9.059728, 14.532093], [2.082835, 7.02658, 15.774028], [2.141042, 0.00496, 16.673245], [0.539532, 8.033954, 17.701114], [8.467757, 6.009656, 0.038928], [2.130157, 9.033728, 1.012449], [0.539532, 7.00943, 2.02547], [0.556642, 0.007487, 3.053339], [2.082835, 8.016805, 3.952556], [9.000836, 7.02658, 13.290159], [1.020629, 5.015273, 12.390942], [1.037739, 8.033954, 11.363073], [8.953514, 6.009656, 10.350052], [7.369114, 4.023416, 9.376531], [1.037739, 7.00943, 8.363511], [8.942629, 5.017799, 7.335642], [9.000836, 8.016805, 6.436425], [0.788636, 5.983657, 5.19449]]}, "relaxed_by_dft_angstrom": {"symbols": ["W", "W", "W", "W", "W", "W", "W", "W", "W", "W", "W", "W", "W", "W", "W", "W", "W", "W", "W", "W", "W", "W", "W", "W", "W", "W", "W", "W", "W", "W", "W", "W", "W", "W", "W", "W", "W", "W", "W", "W", "W", "W", "W", "W", "W", "W", "W", "W", "W", "W", "W", "W", "W", "W", "W", "W", "W", "W", "W", "W", "W", "W", "W", "W", "W", "W", "W", "W", "W", "W", "W", "W", "W", "W", "W", "W", "W", "W", "W", "W", "W", "W", "W", "W", "W", "W", "W", "W", "W", "W", "W", "W", "W", "W", "W", "W", "W", "W", "W", "W", "W", "W", "W", "W", "W", "W", "W", "W"], "cell": [[9.5064, 0.0, 0.0], [0.0, 10.020625, 0.0], [0.0, 0.0, 18.675206]], "positions": [[2.373036, 4.037517, 14.532093], [3.594431, 2.003115, 15.765223], [3.662428, 5.007804, 16.67887], [2.076861, 3.022158, 17.704202], [0.490946, 1.002311, 0.036377], [3.659746, 4.020448, 1.015001], [2.076861, 2.000601, 2.022382], [2.078028, 5.025268, 3.047714], [3.594431, 3.019645, 3.961361], [1.15164, 2.003115, 13.298964], [2.668043, -0.002508, 12.385317], [2.66921, 3.022158, 11.359985], [1.086325, 1.002311, 10.352604], [9.008325, 9.030761, 9.37398], [2.66921, 2.000601, 8.366599], [1.083643, 0.014955, 7.341267], [1.15164, 3.019645, 6.42762], [2.373036, 0.985242, 5.19449], [3.957436, 9.047829, 14.532093], [5.178831, 7.013427, 15.765223], [5.246828, -0.002508, 16.67887], [3.661261, 8.032471, 17.704202], [2.075346, 6.012623, 0.036377], [5.244146, 9.030761, 1.015001], [3.661261, 7.010914, 2.022382], [3.662428, 0.014955, 3.047714], [5.178831, 8.029957, 3.961361], [2.73604, 7.013427, 13.298964], [4.252443, 5.007804, 12.385317], [4.25361, 8.032471, 11.359985], [2.670725, 6.012623, 10.352604], [1.086325, 4.020448, 9.37398], [4.25361, 7.010914, 8.366599], [2.668043, 5.025268, 7.341267], [2.73604, 8.029957, 6.42762], [3.957436, 5.995555, 5.19449], [5.541836, 4.037517, 14.532093], [6.763231, 2.003115, 15.765223], [6.831228, 5.007804, 16.67887], [5.245661, 3.022158, 17.704202], [3.659746, 1.002311, 0.036377], [6.828546, 4.020448, 1.015001], [5.245661, 2.000601, 2.022382], [5.246828, 5.025268, 3.047714], [6.763231, 3.019645, 3.961361], [4.32044, 2.003115, 13.298964], [5.836843, -0.002508, 12.385317], [5.83801, 3.022158, 11.359985], [4.255125, 1.002311, 10.352604], [2.670725, 9.030761, 9.37398], [5.83801, 2.000601, 8.366599], [4.252443, 0.014955, 7.341267], [4.32044, 3.019645, 6.42762], [5.541836, 0.985242, 5.19449], [7.126236, 9.047829, 14.532093], [8.347631, 7.013427, 15.765223], [8.415628, -0.002508, 16.67887], [6.830061, 8.032471, 17.704202], [5.244146, 6.012623, 0.036377], [8.412946, 9.030761, 1.015001], [6.830061, 7.010914, 2.022382], [6.831228, 0.014955, 3.047714], [8.347631, 8.029957, 3.961361], [5.90484, 7.013427, 13.298964], [7.421243, 5.007804, 12.385317], [7.42241, 8.032471, 11.359985], [5.839525, 6.012623, 10.352604], [4.255125, 4.020448, 9.37398], [7.42241, 7.010914, 8.366599], [5.836843, 5.025268, 7.341267], [5.90484, 8.029957, 6.42762], [7.126236, 5.995555, 5.19449], [8.710636, 4.037517, 14.532093], [0.425631, 2.003115, 15.765223], [0.493628, 5.007804, 16.67887], [8.414461, 3.022158, 17.704202], [6.828546, 1.002311, 0.036377], [0.490946, 4.020448, 1.015001], [8.414461, 2.000601, 2.022382], [8.415628, 5.025268, 3.047714], [0.425631, 3.019645, 3.961361], [7.48924, 2.003115, 13.298964], [9.005643, -0.002508, 12.385317], [9.00681, 3.022158, 11.359985], [7.423925, 1.002311, 10.352604], [5.839525, 9.030761, 9.37398], [9.00681, 2.000601, 8.366599], [7.421243, 0.014955, 7.341267], [7.48924, 3.019645, 6.42762], [8.710636, 0.985242, 5.19449], [0.788636, 9.047829, 14.532093], [2.010031, 7.013427, 15.765223], [2.078028, -0.002508, 16.67887], [0.492461, 8.032471, 17.704202], [8.412946, 6.012623, 0.036377], [2.075346, 9.030761, 1.015001], [0.492461, 7.010914, 2.022382], [0.493628, 0.014955, 3.047714], [2.010031, 8.029957, 3.961361], [9.07364, 7.013427, 13.298964], [1.083643, 5.007804, 12.385317], [1.08481, 8.032471, 11.359985], [9.008325, 6.012623, 10.352604], [7.423925, 4.020448, 9.37398], [1.08481, 7.010914, 8.366599], [9.005643, 5.025268, 7.341267], [9.07364, 8.029957, 6.42762], [0.788636, 5.995555, 5.19449]]}}, {"cell": "Σ5(310) tilt boundary with one Bi", "site": "in place of one W, 0.2 Å from site 2, 14 neighbours at 2.73–3.46 Å and the next at 4.13", "energy_from_the_grain_eV": -1.913, "k_mesh": [4, 3, 2], "energy_eV": -1124891.4619547622, "stress_GPa": [[4.478, 0.0, -0.1092], [0.0, 2.4719, 0.0], [-0.1092, 0.0, -1.381]], "total_site_moment_bohr_magnetons": 0.0, "start_made_by": "relaxation in the learned potential PET-OMat", "start_angstrom": {"symbols": ["W", "W", "W", "W", "W", "W", "W", "W", "W", "W", "W", "W", "W", "W", "W", "W", "W", "W", "W", "W", "W", "W", "W", "W", "W", "W", "W", "W", "W", "W", "W", "W", "W", "W", "W", "W", "W", "W", "W", "W", "W", "W", "W", "W", "W", "W", "W", "W", "W", "W", "W", "W", "W", "W", "W", "W", "W", "W", "W", "W", "W", "W", "W", "W", "W", "W", "W", "W", "W", "W", "W", "Bi", "W", "W", "W", "W", "W", "W", "W", "W", "W", "W", "W", "W", "W", "W", "W", "W", "W", "W", "W", "W", "W", "W", "W", "W", "W", "W", "W", "W", "W", "W", "W", "W", "W", "W", "W", "W"], "cell": [[9.5064, 0.0, 0.0], [0.0, 10.020625, 0.0], [0.0, 0.0, 18.675206]], "positions": [[2.374177, 4.040189, 14.537868], [3.587744, 2.003789, 15.76685], [3.654158, 5.010426, 16.674326], [2.067714, 3.022168, 17.69382], [0.482771, 1.006306, 0.038349], [3.643819, 4.019594, 1.005311], [2.063933, 2.013641, 2.023957], [2.058722, 5.032627, 3.040881], [3.585888, 3.02548, 3.96781], [1.16061, 2.003789, 13.308888], [2.676803, 0.000408, 12.394033], [2.68064, 3.022168, 11.381916], [1.101625, 1.006679, 10.3651], [9.026274, 9.039166, 9.396983], [2.68442, 2.013641, 8.376573], [1.096249, 0.016865, 7.349865], [1.162466, 3.02548, 6.432721], [2.374177, 0.994329, 5.200265], [3.957821, 9.056102, 14.536611], [5.16866, 7.018896, 15.763063], [5.23991, 0.00112, 16.678592], [3.649057, 8.039789, 17.698551], [2.062372, 6.017776, 0.031048], [5.228479, 9.039166, 1.003547], [3.639042, 7.020013, 2.006831], [3.652105, 0.016865, 3.050666], [5.134379, 8.055459, 3.950606], [2.747297, 7.018554, 13.309757], [4.259773, 5.010547, 12.401145], [4.265993, 8.038368, 11.372162], [2.685981, 6.017776, 10.369483], [1.104535, 4.019594, 9.39522], [4.26976, 7.021164, 8.383647], [2.689632, 5.032627, 7.35965], [2.74857, 8.034741, 6.434611], [3.919011, 6.001543, 5.170454], [5.542023, 4.036683, 14.536198], [6.757496, 2.002986, 15.766561], [6.825231, 5.011783, 16.669482], [5.234869, 3.023254, 17.698667], [3.646728, 1.006679, 0.035431], [6.81647, 4.02098, 0.986839], [5.234868, 1.993, 2.016552], [5.183967, 5.013201, 2.96126], [6.748196, 2.99308, 3.942615], [4.32813, 2.003113, 13.307082], [5.844345, 0.000913, 12.394654], [5.848752, 3.023559, 11.375314], [4.265583, 1.006306, 10.362182], [2.685419, 9.037382, 9.383885], [5.850864, 1.993635, 8.38177], [4.263772, 0.021609, 7.344063], [4.341397, 3.039171, 6.435904], [5.536718, 0.992736, 5.196776], [7.127377, 9.056767, 14.537868], [8.339717, 7.019852, 15.7637], [8.410409, 0.000913, 16.681082], [6.819964, 8.037434, 17.702264], [5.226841, 6.018886, 0.008259], [8.404008, 9.035941, 1.00947], [6.798158, 7.029766, 1.98593], [6.82346, 0.014439, 3.04696], [8.352815, 8.055541, 3.940789], [5.915037, 7.019852, 13.312038], [7.429524, 5.011783, 12.406254], [7.434789, 8.037434, 11.373473], [5.851044, 6.020152, 10.390486], [4.261534, 4.019253, 9.401209], [7.456595, 7.029766, 8.414601], [5.842823, 5.021225, 7.467431], [5.901939, 8.055541, 6.459743], [7.127377, 5.812108, 5.200265], [8.712731, 4.036683, 14.539538], [0.420225, 2.003113, 15.768656], [0.488581, 5.010547, 16.674592], [8.406002, 3.023559, 17.700422], [6.819421, 1.003737, 0.03287], [0.486819, 4.019253, 0.999322], [8.403889, 1.993635, 2.018761], [8.411931, 5.021225, 2.9331], [0.406958, 3.039171, 3.964628], [7.497258, 2.002986, 13.309177], [9.014844, 0.00112, 12.397145], [9.019885, 3.023254, 11.377069], [7.435332, 1.003737, 10.367661], [5.850745, 9.035941, 9.39106], [9.019885, 1.993, 8.383978], [7.431294, 0.014439, 7.353571], [7.506558, 2.99308, 6.457917], [8.718036, 0.992736, 5.203755], [0.790533, 9.056102, 14.539126], [2.001057, 7.018554, 15.765981], [2.071551, 0.000408, 16.681704], [0.48236, 8.038368, 17.703574], [8.403709, 6.020152, 0.010045], [2.062934, 9.037382, 1.016646], [0.478593, 7.021164, 2.016884], [0.484582, 0.021609, 3.056468], [1.999784, 8.034741, 3.96592], [9.086094, 7.018896, 13.312675], [1.094196, 5.010426, 12.40141], [1.099297, 8.039789, 11.377186], [9.027912, 6.018886, 10.392272], [7.438284, 4.02098, 9.413691], [1.109311, 7.020013, 8.3937], [9.070787, 5.013201, 7.439271], [9.120375, 8.055459, 6.449925], [0.829343, 6.001543, 5.230077]]}, "relaxed_by_dft_angstrom": {"symbols": ["W", "W", "W", "W", "W", "W", "W", "W", "W", "W", "W", "W", "W", "W", "W", "W", "W", "W", "W", "W", "W", "W", "W", "W", "W", "W", "W", "W", "W", "W", "W", "W", "W", "W", "W", "W", "W", "W", "W", "W", "W", "W", "W", "W", "W", "W", "W", "W", "W", "W", "W", "W", "W", "W", "W", "W", "W", "W", "W", "W", "W", "W", "W", "W", "W", "W", "W", "W", "W", "W", "W", "Bi", "W", "W", "W", "W", "W", "W", "W", "W", "W", "W", "W", "W", "W", "W", "W", "W", "W", "W", "W", "W", "W", "W", "W", "W", "W", "W", "W", "W", "W", "W", "W", "W", "W", "W", "W", "W"], "cell": [[9.5064, 0.0, 0.0], [0.0, 10.020625, 0.0], [0.0, 0.0, 18.675206]], "positions": [[2.374177, 4.04363, 14.537868], [3.586719, 2.003397, 15.766416], [3.653847, 5.009494, 16.676111], [2.06769, 3.022377, 17.69509], [0.484144, 1.004983, 0.037665], [3.649356, 4.024288, 1.009198], [2.066745, 2.012572, 2.025548], [2.07035, 5.034716, 3.045813], [3.602717, 3.023667, 3.973223], [1.161635, 2.003397, 13.309321], [2.679015, -0.000105, 12.393503], [2.680664, 3.022377, 11.380647], [1.099362, 1.008088, 10.361755], [9.023997, 9.043811, 9.397287], [2.681608, 2.012572, 8.374983], [1.087665, 0.014894, 7.348546], [1.145637, 3.023667, 6.427308], [2.374177, 0.989992, 5.200265], [3.958912, 9.05647, 14.534837], [5.165954, 7.019632, 15.762819], [5.238323, -0.000139, 16.680608], [3.64859, 8.039194, 17.697702], [2.063932, 6.018473, 0.027681], [5.230757, 9.043811, 1.003244], [3.637504, 7.02457, 2.003237], [3.660689, 0.014894, 3.051985], [5.138867, 8.049495, 3.953438], [2.749129, 7.020072, 13.311029], [4.259402, 5.010855, 12.403732], [4.2657, 8.037594, 11.37324], [2.684422, 6.018473, 10.37285], [1.098998, 4.024288, 9.391333], [4.269932, 7.017454, 8.381138], [2.678004, 5.034716, 7.354718], [2.748742, 8.037375, 6.43576], [3.908991, 5.998484, 5.169628], [5.542963, 4.036374, 14.534988], [6.754262, 2.001864, 15.765335], [6.824782, 5.011967, 16.666471], [5.235331, 3.023054, 17.697251], [3.648992, 1.008088, 0.038776], [6.821221, 4.019556, 0.982904], [5.239054, 1.996842, 2.018102], [5.204443, 5.025563, 2.974028], [6.762041, 2.986772, 3.941879], [4.328236, 2.004177, 13.308044], [5.845153, 0.001518, 12.39448], [5.849688, 3.023937, 11.380228], [4.26421, 1.004983, 10.362866], [2.683825, 9.037058, 9.383271], [5.846142, 1.998049, 8.384157], [4.261979, 0.019045, 7.345367], [4.325175, 3.036628, 6.444816], [5.53106, 1.000333, 5.192907], [7.127377, 9.055778, 14.537868], [8.336659, 7.022415, 15.762624], [8.409601, 0.001518, 16.681257], [6.819776, 8.038652, 17.698926], [5.228917, 6.019641, 0.008574], [8.406476, 9.038058, 1.009496], [6.793161, 7.031159, 1.982843], [6.831554, 0.012427, 3.052694], [8.35368, 8.043264, 3.936622], [5.918094, 7.022415, 13.313113], [7.429972, 5.011967, 12.409266], [7.434977, 8.038652, 11.376811], [5.848866, 6.020435, 10.394481], [4.255041, 4.017823, 9.408842], [7.461593, 7.031159, 8.417688], [5.837211, 5.016891, 7.477659], [5.901074, 8.043264, 6.463908], [7.127377, 5.801378, 5.200265], [8.711791, 4.036374, 14.540749], [0.420118, 2.004177, 15.767692], [0.488952, 5.010855, 16.672004], [8.405066, 3.023937, 17.695509], [6.820737, 1.005627, 0.03379], [0.493313, 4.017823, 0.991689], [8.408612, 1.998049, 2.016374], [8.417543, 5.016891, 2.922872], [0.423179, 3.036628, 3.955715], [7.500491, 2.001864, 13.310402], [9.016431, -0.000139, 12.395129], [9.019423, 3.023054, 11.378486], [7.434017, 1.005627, 10.366741], [5.848278, 9.038058, 9.391035], [9.0157, 1.996842, 8.382429], [7.4232, 0.012427, 7.347837], [7.492713, 2.986772, 6.458652], [8.723694, 1.000333, 5.207624], [0.789442, 9.05647, 14.5409], [1.999225, 7.020072, 15.764708], [2.069339, -0.000105, 16.682234], [0.482654, 8.037594, 17.702497], [8.405887, 6.020435, 0.00605], [2.064529, 9.037058, 1.01726], [0.478422, 7.017454, 2.019393], [0.486375, 0.019045, 3.055164], [1.999611, 8.037375, 3.96477], [9.0888, 7.019632, 13.312918], [1.094507, 5.009494, 12.399625], [1.099763, 8.039194, 11.378035], [9.025837, 6.019641, 10.391957], [7.433533, 4.019556, 9.417627], [1.11085, 7.02457, 8.397294], [9.05031, 5.025563, 7.426503], [9.115887, 8.049495, 6.447093], [0.839363, 5.998484, 5.230903]]}}, {"cell": "Σ5(310) tilt boundary with one Bi", "site": "in place of one W, 0.1 Å from site 1, with like sites only 2.57 Å apart, 13 neighbours at 2.63–3.50 Å and the next at 3.97", "energy_from_the_grain_eV": -1.598, "k_mesh": [4, 3, 2], "energy_eV": -1124891.1490409556, "stress_GPa": [[4.381, 0.0539, -0.2273], [0.0539, 2.5435, 0.4031], [-0.2273, 0.4031, -1.3214]], "total_site_moment_bohr_magnetons": 0.0, "start_made_by": "relaxation in the learned potential PET-OMat", "start_angstrom": {"symbols": ["W", "W", "W", "W", "W", "W", "W", "W", "W", "W", "W", "W", "W", "W", "W", "W", "W", "W", "W", "W", "W", "W", "W", "W", "W", "W", "W", "W", "W", "W", "W", "W", "W", "W", "W", "W", "W", "W", "W", "W", "W", "W", "W", "W", "W", "W", "W", "W", "W", "W", "W", "W", "W", "W", "W", "W", "W", "W", "W", "W", "W", "W", "W", "W", "W", "W", "W", "W", "W", "W", "W", "W", "W", "W", "W", "W", "W", "W", "W", "W", "W", "W", "W", "W", "W", "W", "W", "W", "W", "W", "W", "Bi", "W", "W", "W", "W", "W", "W", "W", "W", "W", "W", "W", "W", "W", "W", "W", "W"], "cell": [[9.5064, 0.0, 0.0], [0.0, 10.020625, 0.0], [0.0, 0.0, 18.675206]], "positions": [[2.379396, 3.968228, 14.543357], [3.62535, 1.973296, 15.780448], [3.726921, 4.932795, 16.737301], [2.097322, 2.989108, 17.728923], [0.507514, 0.990053, 0.054328], [3.679535, 3.996076, 1.044539], [2.090838, 1.985644, 2.040453], [2.089689, 5.017362, 3.054843], [3.605779, 3.013452, 3.972903], [1.120237, 2.019742, 13.288072], [2.649443, 0.034857, 12.35727], [2.65251, 3.048236, 11.351863], [1.071058, 1.022472, 10.3417], [8.989639, 9.047729, 9.360135], [2.659091, 2.015091, 8.364707], [1.071599, 0.025284, 7.337538], [1.142949, 3.028316, 6.435547], [2.375669, 0.989644, 5.204288], [4.012556, 9.1599, 14.476338], [5.2414, 7.002448, 15.808955], [5.272518, -0.017964, 16.704006], [3.712329, 8.028094, 17.775781], [2.09787, 5.991428, 0.061837], [5.264637, 9.01593, 1.038656], [3.676757, 6.993481, 2.052152], [3.673063, 0.005844, 3.065718], [5.191343, 8.024317, 3.968945], [2.707638, 7.062187, 13.138781], [4.231937, 5.034043, 12.387562], [4.243912, 8.056713, 11.329063], [2.655639, 6.023641, 10.326434], [1.071716, 4.035712, 9.377165], [4.244435, 7.021759, 8.363687], [2.657686, 5.032925, 7.339321], [2.729711, 8.037793, 6.430977], [3.960358, 5.997846, 5.205857], [5.546426, 4.05035, 14.538224], [6.783049, 1.994386, 15.775105], [6.84794, 4.987776, 16.699853], [5.272232, 2.999071, 17.725652], [3.67794, 0.990821, 0.058956], [6.845539, 4.001379, 1.034304], [5.261142, 1.984141, 2.039632], [5.258542, 5.014467, 3.070268], [6.776297, 3.014863, 3.970267], [4.292012, 2.022723, 13.296584], [5.819234, 0.021646, 12.38569], [5.822424, 3.042322, 11.363178], [4.243509, 1.02174, 10.346724], [2.657948, 9.049857, 9.356391], [5.82706, 2.01632, 8.367172], [4.242912, 0.026361, 7.33897], [4.313388, 3.030594, 6.435323], [5.544974, 0.991648, 5.204094], [7.131822, 9.066734, 14.52987], [8.324276, 6.998121, 15.768237], [8.435392, -0.017295, 16.691818], [6.853227, 8.015266, 17.724786], [5.265974, 5.990449, 0.067959], [8.425686, 9.017548, 1.037279], [6.844457, 6.996975, 2.038298], [6.843419, 0.00807, 3.07641], [8.359576, 8.02244, 3.968171], [5.870019, 7.038598, 13.307628], [7.400025, 5.033465, 12.402867], [7.401601, 8.048909, 11.355381], [5.826157, 6.026916, 10.354999], [4.242088, 4.035723, 9.377099], [7.410638, 7.021538, 8.366068], [5.827603, 5.035327, 7.347002], [5.898938, 8.03717, 6.43132], [7.128308, 5.995637, 5.204966], [8.719757, 4.046039, 14.541307], [0.448708, 1.97867, 15.772595], [0.469621, 4.929851, 16.754341], [8.427662, 2.997214, 17.725396], [6.846983, 0.974207, 0.057181], [0.504554, 3.995307, 1.046497], [8.428253, 1.984734, 2.038742], [8.428183, 5.014424, 3.068169], [0.438075, 3.012026, 3.972985], [7.46839, 2.026358, 13.297608], [8.978413, 0.023198, 12.35541], [8.985359, 3.044373, 11.357601], [7.405471, 1.023118, 10.343702], [5.831341, 9.050488, 9.362272], [8.994176, 2.015146, 8.365623], [7.410328, 0.025213, 7.341232], [7.481421, 3.029007, 6.434409], [8.712845, 0.988176, 5.202493], [0.768462, 9.240487, 14.459065], [2.020547, 6.978636, 15.686502], [2.103723, -0.01722, 16.703758], [0.486183, 8.022221, 17.755481], [8.428787, 5.992756, 0.064216], [2.089881, 9.0141, 1.041039], [0.503953, 6.994715, 2.048229], [0.504827, 0.005847, 3.063796], [2.020573, 8.021873, 3.97099], [9.030496, 7.05737, 13.279741], [1.059274, 5.026521, 12.390916], [1.062171, 8.054707, 11.327984], [8.990648, 6.027348, 10.34995], [7.409255, 4.03589, 9.379155], [1.072443, 7.021143, 8.362485], [8.99434, 5.034195, 7.345965], [9.06601, 8.035847, 6.429626], [0.790983, 5.992924, 5.205556]]}, "relaxed_by_dft_angstrom": {"symbols": ["W", "W", "W", "W", "W", "W", "W", "W", "W", "W", "W", "W", "W", "W", "W", "W", "W", "W", "W", "W", "W", "W", "W", "W", "W", "W", "W", "W", "W", "W", "W", "W", "W", "W", "W", "W", "W", "W", "W", "W", "W", "W", "W", "W", "W", "W", "W", "W", "W", "W", "W", "W", "W", "W", "W", "W", "W", "W", "W", "W", "W", "W", "W", "W", "W", "W", "W", "W", "W", "W", "W", "W", "W", "W", "W", "W", "W", "W", "W", "W", "W", "W", "W", "W", "W", "W", "W", "W", "W", "W", "W", "Bi", "W", "W", "W", "W", "W", "W", "W", "W", "W", "W", "W", "W", "W", "W", "W", "W"], "cell": [[9.5064, 0.0, 0.0], [0.0, 10.020625, 0.0], [0.0, 0.0, 18.675206]], "positions": [[2.383081, 3.983987, 14.548393], [3.609673, 1.974287, 15.775462], [3.723439, 4.945648, 16.732971], [2.087741, 2.987409, 17.724755], [0.502564, 0.989365, 0.054193], [3.669587, 3.997625, 1.04239], [2.082322, 1.986252, 2.040999], [2.081396, 5.018126, 3.048633], [3.591179, 3.012957, 3.975254], [1.133838, 2.028156, 13.2919], [2.654214, 0.035141, 12.357873], [2.66328, 3.049089, 11.354658], [1.080057, 1.022967, 10.341242], [9.000644, 9.046441, 9.359576], [2.666666, 2.014768, 8.365673], [1.078884, 0.026166, 7.341017], [1.149375, 3.028346, 6.436465], [2.370701, 0.9865, 5.205678], [4.032065, 9.147964, 14.468696], [5.23729, 7.013445, 15.806072], [5.266942, -0.013847, 16.706982], [3.7031, 8.031109, 17.777852], [2.088229, 5.9937, 0.052641], [5.256884, 9.017107, 1.046113], [3.666511, 6.992088, 2.052641], [3.665262, 0.006457, 3.067584], [5.178117, 8.021133, 3.97168], [2.714777, 7.039796, 13.159224], [4.23773, 5.032084, 12.39628], [4.25136, 8.055033, 11.33581], [2.664292, 6.026082, 10.332952], [1.080325, 4.036018, 9.37589], [4.252855, 7.023461, 8.363745], [2.661972, 5.03391, 7.341986], [2.740888, 8.036884, 6.429511], [3.955254, 5.992098, 5.201428], [5.551699, 4.032106, 14.534906], [6.776585, 1.987753, 15.775493], [6.842181, 4.989432, 16.696141], [5.259525, 3.001304, 17.722141], [3.669603, 0.989335, 0.057724], [6.836485, 4.001575, 1.032497], [5.252623, 1.986183, 2.040285], [5.251128, 5.011884, 3.069825], [6.768275, 3.014696, 3.96853], [4.304587, 2.017665, 13.298185], [5.828639, 0.022142, 12.382001], [5.831401, 3.04205, 11.36514], [4.248774, 1.021438, 10.347518], [2.664146, 9.048348, 9.361069], [5.833697, 2.01643, 8.366421], [4.250704, 0.027124, 7.340076], [4.317062, 3.031196, 6.435117], [5.537944, 0.99751, 5.204776], [7.141664, 9.072554, 14.521101], [8.31086, 6.999496, 15.7636], [8.425521, -0.015553, 16.695094], [6.844298, 8.015634, 17.724866], [5.263067, 5.991995, 0.069751], [8.415379, 9.020764, 1.043041], [6.835977, 6.995527, 2.03938], [6.836171, 0.005463, 3.079331], [8.354323, 8.017343, 3.969082], [5.890709, 7.041262, 13.302158], [7.407227, 5.030905, 12.399471], [7.407871, 8.049245, 11.351631], [5.833658, 6.02563, 10.352654], [4.249024, 4.037238, 9.378305], [7.419888, 7.023608, 8.36269], [5.83008, 5.035832, 7.346056], [5.910003, 8.036518, 6.426139], [7.124918, 5.989642, 5.205315], [8.732314, 4.048654, 14.535571], [0.442938, 1.980787, 15.775008], [0.466754, 4.928207, 16.749726], [8.416964, 2.99516, 17.7284], [6.840177, 0.976253, 0.058639], [0.496525, 3.994948, 1.047087], [8.42133, 1.985764, 2.041763], [8.419801, 5.012512, 3.066033], [0.429856, 3.010814, 3.977524], [7.483112, 2.024349, 13.298376], [8.986273, 0.029022, 12.347494], [8.997456, 3.046564, 11.356472], [7.413067, 1.022448, 10.339454], [5.83782, 9.049606, 9.363257], [9.001842, 2.016045, 8.36449], [7.417937, 0.025777, 7.341856], [7.484713, 3.025742, 6.433377], [8.708286, 0.987475, 5.201586], [0.773379, 9.232652, 14.44485], [2.022698, 6.993095, 15.699661], [2.098287, -0.02472, 16.711174], [0.472462, 8.023865, 17.765641], [8.41689, 5.991908, 0.062842], [2.081047, 9.016957, 1.047522], [0.495691, 6.993661, 2.05131], [0.497401, 0.006191, 3.065294], [2.013209, 8.019289, 3.976581], [9.013714, 7.063452, 13.269254], [1.05553, 5.026149, 12.387251], [1.076167, 8.054641, 11.334562], [8.99769, 6.027861, 10.34638], [7.417241, 4.037236, 9.378349], [1.081261, 7.019824, 8.361402], [8.998308, 5.034767, 7.34261], [9.079823, 8.037924, 6.424057], [0.787764, 5.988544, 5.201429]]}}, {"cell": "clean Σ5(210) tilt boundary", "k_mesh": [4, 5, 2], "energy_eV": -873348.3189772194, "stress_GPa": [[3.3706, -0.0, -0.0], [-0.0, 5.5311, -0.2072], [-0.0, -0.2072, -0.4242]], "total_site_moment_bohr_magnetons": 0.0, "start_made_by": "relaxation in the learned potential PET-OMat", "start_angstrom": {"symbols": ["W", "W", "W", "W", "W", "W", "W", "W", "W", "W", "W", "W", "W", "W", "W", "W", "W", "W", "W", "W", "W", "W", "W", "W", "W", "W", "W", "W", "W", "W", "W", "W", "W", "W", "W", "W", "W", "W", "W", "W", "W", "W", "W", "W", "W", "W", "W", "W", "W", "W", "W", "W", "W", "W", "W", "W", "W", "W", "W", "W", "W", "W", "W", "W", "W", "W", "W", "W", "W", "W", "W", "W", "W", "W", "W", "W", "W", "W", "W", "W", "W", "W", "W", "W"], "cell": [[9.5064, 0.0, 0.0], [0.0, 7.085652, -0.0], [0.0, 3.306638, 20.520443]], "positions": [[3.970209, 3.600212, 15.519647], [0.779628, 8.123897, 16.835357], [2.358479, 5.814654, 17.08991], [0.761426, 3.705088, 18.057112], [2.355851, 8.637612, 18.879548], [0.770476, 6.485884, 19.421484], [2.352271, 4.395196, 20.117152], [0.767871, 5.997324, 0.43363], [2.354876, 3.906635, 1.129298], [0.771451, 1.754907, 1.671234], [2.345826, 6.687431, 2.49367], [0.774079, 4.577866, 3.460872], [2.364028, 2.268622, 3.715425], [8.723409, 6.792307, 5.031135], [2.373225, 8.440734, 14.781387], [0.788469, 6.260238, 14.281491], [2.377151, 4.167662, 13.43645], [0.790632, 9.103131, 12.713477], [2.374877, 6.957608, 12.073892], [0.790309, 4.85036, 11.343354], [2.374733, 2.725587, 10.60598], [0.790333, 7.666932, 9.944802], [2.374709, 5.542159, 9.207428], [0.790477, 3.434911, 8.47689], [2.375032, 1.289388, 7.837305], [0.792751, 6.224857, 7.114332], [2.372869, 4.132281, 6.269291], [0.788825, 1.951785, 5.769395], [7.139009, 3.600212, 15.519647], [3.948428, 8.123897, 16.835357], [5.527279, 5.814654, 17.08991], [3.930226, 3.705088, 18.057112], [5.524651, 8.637612, 18.879548], [3.939276, 6.485884, 19.421484], [5.521071, 4.395196, 20.117152], [3.936671, 5.997324, 0.43363], [5.523676, 3.906635, 1.129298], [3.940251, 1.754907, 1.671234], [5.514626, 6.687431, 2.49367], [3.942879, 4.577866, 3.460872], [5.532828, 2.268622, 3.715425], [2.385809, 6.792307, 5.031135], [5.542025, 8.440734, 14.781387], [3.957269, 6.260238, 14.281491], [5.545951, 4.167662, 13.43645], [3.959432, 9.103131, 12.713477], [5.543677, 6.957608, 12.073892], [3.959109, 4.85036, 11.343354], [5.543533, 2.725587, 10.60598], [3.959133, 7.666932, 9.944802], [5.543509, 5.542159, 9.207428], [3.959277, 3.434911, 8.47689], [5.543832, 1.289388, 7.837305], [3.961551, 6.224857, 7.114332], [5.541669, 4.132281, 6.269291], [3.957625, 1.951785, 5.769395], [0.801409, 3.600212, 15.519647], [7.117228, 8.123897, 16.835357], [8.696079, 5.814654, 17.08991], [7.099026, 3.705088, 18.057112], [8.693451, 8.637612, 18.879548], [7.108076, 6.485884, 19.421484], [8.689871, 4.395196, 20.117152], [7.105471, 5.997324, 0.43363], [8.692476, 3.906635, 1.129298], [7.109051, 1.754907, 1.671234], [8.683426, 6.687431, 2.49367], [7.111679, 4.577866, 3.460872], [8.701628, 2.268622, 3.715425], [5.554609, 6.792307, 5.031135], [8.710825, 8.440734, 14.781387], [7.126069, 6.260238, 14.281491], [8.714751, 4.167662, 13.43645], [7.128232, 9.103131, 12.713477], [8.712477, 6.957608, 12.073892], [7.127909, 4.85036, 11.343354], [8.712333, 2.725587, 10.60598], [7.127933, 7.666932, 9.944802], [8.712309, 5.542159, 9.207428], [7.128077, 3.434911, 8.47689], [8.712632, 1.289388, 7.837305], [7.130351, 6.224857, 7.114332], [8.710469, 4.132281, 6.269291], [7.126425, 1.951785, 5.769395]]}, "relaxed_by_dft_angstrom": {"symbols": ["W", "W", "W", "W", "W", "W", "W", "W", "W", "W", "W", "W", "W", "W", "W", "W", "W", "W", "W", "W", "W", "W", "W", "W", "W", "W", "W", "W", "W", "W", "W", "W", "W", "W", "W", "W", "W", "W", "W", "W", "W", "W", "W", "W", "W", "W", "W", "W", "W", "W", "W", "W", "W", "W", "W", "W", "W", "W", "W", "W", "W", "W", "W", "W", "W", "W", "W", "W", "W", "W", "W", "W", "W", "W", "W", "W", "W", "W", "W", "W", "W", "W", "W", "W"], "cell": [[9.5064, 0.0, 0.0], [0.0, 7.085652, 0.0], [0.0, 3.306638, 20.520443]], "positions": [[3.996915, 3.588903, 15.539296], [0.775267, 8.171619, 16.817255], [2.34788, 5.810677, 17.122332], [0.736823, 3.701571, 18.064305], [2.341086, 8.6205, 18.886133], [0.757346, 6.487982, 19.422564], [2.335511, 4.38627, 20.125752], [0.751111, 6.006249, 0.42503], [2.341746, 3.904537, 1.128218], [0.756686, 1.772019, 1.664649], [2.321223, 6.690948, 2.486477], [0.76348, 4.581842, 3.42845], [2.359667, 2.2209, 3.733527], [8.750115, 6.803617, 5.011486], [2.380183, 8.383916, 14.762069], [0.794782, 6.221426, 14.262288], [2.389247, 4.145923, 13.441897], [0.799712, 9.100869, 12.711982], [2.382005, 6.95183, 12.055969], [0.797826, 4.84338, 11.342468], [2.383155, 2.723658, 10.603787], [0.798755, 7.668861, 9.946995], [2.382226, 5.549139, 9.208314], [0.797605, 3.440689, 8.494813], [2.384112, 1.29165, 7.8388], [0.804847, 6.246596, 7.108885], [2.379182, 4.171093, 6.288494], [0.795783, 2.008603, 5.788713], [7.165715, 3.588903, 15.539296], [3.944067, 8.171619, 16.817255], [5.51668, 5.810677, 17.122332], [3.905623, 3.701571, 18.064305], [5.509886, 8.6205, 18.886133], [3.926146, 6.487982, 19.422564], [5.504311, 4.38627, 20.125752], [3.919911, 6.006249, 0.42503], [5.510546, 3.904537, 1.128218], [3.925486, 1.772019, 1.664649], [5.490023, 6.690948, 2.486477], [3.93228, 4.581842, 3.42845], [5.528467, 2.2209, 3.733527], [2.412515, 6.803617, 5.011486], [5.548983, 8.383916, 14.762069], [3.963582, 6.221426, 14.262288], [5.558047, 4.145923, 13.441897], [3.968512, 9.100869, 12.711982], [5.550805, 6.95183, 12.055969], [3.966626, 4.84338, 11.342468], [5.551955, 2.723658, 10.603787], [3.967555, 7.668861, 9.946995], [5.551026, 5.549139, 9.208314], [3.966405, 3.440689, 8.494813], [5.552912, 1.29165, 7.8388], [3.973647, 6.246596, 7.108885], [5.547982, 4.171093, 6.288494], [3.964583, 2.008603, 5.788713], [0.828115, 3.588903, 15.539296], [7.112867, 8.171619, 16.817255], [8.68548, 5.810677, 17.122332], [7.074423, 3.701571, 18.064305], [8.678686, 8.6205, 18.886133], [7.094946, 6.487982, 19.422564], [8.673111, 4.38627, 20.125752], [7.088711, 6.006249, 0.42503], [8.679346, 3.904537, 1.128218], [7.094286, 1.772019, 1.664649], [8.658823, 6.690948, 2.486477], [7.10108, 4.581842, 3.42845], [8.697267, 2.2209, 3.733527], [5.581315, 6.803617, 5.011486], [8.717783, 8.383916, 14.762069], [7.132382, 6.221426, 14.262288], [8.726847, 4.145923, 13.441897], [7.137312, 9.100869, 12.711982], [8.719605, 6.95183, 12.055969], [7.135426, 4.84338, 11.342468], [8.720755, 2.723658, 10.603787], [7.136355, 7.668861, 9.946995], [8.719826, 5.549139, 9.208314], [7.135205, 3.440689, 8.494813], [8.721712, 1.29165, 7.8388], [7.142447, 6.246596, 7.108885], [8.716782, 4.171093, 6.288494], [7.133383, 2.008603, 5.788713]]}}, {"cell": "Σ5(210) tilt boundary with one Bi", "site": "in place of one W, 0.1 Å from site 1, 12 neighbours at 2.66–3.40 Å and the next at 3.90", "energy_from_the_grain_eV": -2.946, "k_mesh": [4, 5, 2], "energy_eV": -875361.1002197433, "stress_GPa": [[2.1769, 0.0339, -0.4066], [0.0339, 4.0101, -0.665], [-0.4066, -0.665, -2.8919]], "total_site_moment_bohr_magnetons": 0.0, "start_made_by": "relaxation in the learned potential PET-OMat", "start_angstrom": {"symbols": ["W", "W", "W", "W", "W", "W", "W", "W", "W", "W", "W", "W", "W", "W", "W", "W", "W", "W", "W", "W", "W", "W", "W", "W", "W", "W", "W", "W", "Bi", "W", "W", "W", "W", "W", "W", "W", "W", "W", "W", "W", "W", "W", "W", "W", "W", "W", "W", "W", "W", "W", "W", "W", "W", "W", "W", "W", "W", "W", "W", "W", "W", "W", "W", "W", "W", "W", "W", "W", "W", "W", "W", "W", "W", "W", "W", "W", "W", "W", "W", "W", "W", "W", "W", "W"], "cell": [[9.5064, 0.0, 0.0], [0.0, 7.085652, 0.0], [0.0, 3.306638, 20.520443]], "positions": [[3.81326, 3.587805, 15.526569], [0.767084, 8.212567, 16.820006], [2.358791, 5.833148, 17.137059], [0.741476, 3.748761, 18.081185], [2.354617, 8.672452, 18.889708], [0.774479, 6.542712, 19.447571], [2.352606, 4.436858, 20.141076], [0.771065, 6.052738, 0.439723], [2.35625, 3.955202, 1.1521], [0.780534, 1.822323, 1.694351], [2.344732, 6.739397, 2.491205], [0.776539, 4.633236, 3.461369], [2.365046, 2.266362, 3.749495], [8.726541, 6.819159, 5.017794], [2.376403, 8.312757, 14.743681], [0.779858, 6.177368, 14.262215], [2.381547, 4.095241, 13.371734], [0.797171, 9.053402, 12.687672], [2.376569, 6.903294, 12.039397], [0.794196, 4.804522, 11.314677], [2.377864, 2.677089, 10.580875], [0.795355, 7.626538, 9.923946], [2.376955, 5.513697, 9.182624], [0.792906, 3.407371, 8.483792], [2.378525, 1.258143, 7.828033], [0.797354, 6.211941, 7.086016], [2.37575, 4.15053, 6.289473], [0.79232, 1.987708, 5.78985], [7.149384, 3.655165, 15.655437], [3.963009, 8.212567, 16.820006], [5.492633, 5.897828, 17.246261], [3.947988, 3.748761, 18.081185], [5.523286, 8.667703, 18.906642], [3.938022, 6.542712, 19.447571], [5.514522, 4.433276, 20.187982], [3.934148, 6.052738, 0.439723], [5.520053, 3.953539, 1.163799], [3.928701, 1.822323, 1.694351], [5.503226, 6.739642, 2.500091], [3.941044, 4.633236, 3.461369], [5.527318, 2.266581, 3.753377], [2.396184, 6.820644, 5.010865], [5.528844, 8.321586, 14.723458], [3.971642, 6.177368, 14.262215], [5.524769, 4.091253, 13.395663], [3.95988, 9.053402, 12.687672], [5.543603, 6.90501, 12.021035], [3.959715, 4.804522, 11.314677], [5.543127, 2.680993, 10.578758], [3.960374, 7.626538, 9.923946], [5.546781, 5.512129, 9.190534], [3.960233, 3.407371, 8.483792], [5.547091, 1.258164, 7.827574], [3.96574, 6.211941, 7.086016], [5.544389, 4.151017, 6.291414], [3.960487, 1.987708, 5.78985], [0.979109, 3.587805, 15.526569], [7.118246, 8.075914, 16.819958], [8.731349, 5.897828, 17.246261], [7.097932, 3.722434, 18.286868], [8.692348, 8.667703, 18.906642], [7.10945, 6.549662, 19.497319], [8.697091, 4.433276, 20.187982], [7.105806, 6.045026, 0.475021], [8.698847, 3.953539, 1.163799], [7.107817, 1.817421, 1.713046], [8.692639, 6.739642, 2.500091], [7.111991, 4.625568, 3.482206], [8.709175, 2.266581, 3.753377], [5.572228, 6.819159, 5.017794], [8.730362, 8.321586, 14.723458], [7.12895, 6.212366, 14.155841], [8.744726, 4.091253, 13.395663], [7.131725, 9.050062, 12.672175], [8.715936, 6.90501, 12.021035], [7.130155, 4.790833, 11.310346], [8.719002, 2.680993, 10.578758], [7.131064, 7.63041, 9.930235], [8.71353, 5.512129, 9.190534], [7.129769, 3.404322, 8.482636], [8.71636, 1.258164, 7.827574], [7.134747, 6.213294, 7.093036], [8.713512, 4.151017, 6.291414], [7.129603, 1.99043, 5.786628]]}, "relaxed_by_dft_angstrom": {"symbols": ["W", "W", "W", "W", "W", "W", "W", "W", "W", "W", "W", "W", "W", "W", "W", "W", "W", "W", "W", "W", "W", "W", "W", "W", "W", "W", "W", "W", "Bi", "W", "W", "W", "W", "W", "W", "W", "W", "W", "W", "W", "W", "W", "W", "W", "W", "W", "W", "W", "W", "W", "W", "W", "W", "W", "W", "W", "W", "W", "W", "W", "W", "W", "W", "W", "W", "W", "W", "W", "W", "W", "W", "W", "W", "W", "W", "W", "W", "W", "W", "W", "W", "W", "W", "W"], "cell": [[9.5064, 0.0, 0.0], [0.0, 7.085652, 0.0], [0.0, 3.306638, 20.520443]], "positions": [[3.887779, 3.584852, 15.486714], [0.742741, 8.158831, 16.827639], [2.321959, 5.805337, 17.156487], [0.686534, 3.719394, 18.115782], [2.300427, 8.648161, 18.897227], [0.716017, 6.519597, 19.461509], [2.286428, 4.412102, 20.154929], [0.700243, 6.019542, 0.453624], [2.298162, 3.933834, 1.157273], [0.716761, 1.792325, 1.699804], [2.230212, 6.712398, 2.505681], [0.740606, 4.595023, 3.473414], [2.350113, 2.252525, 3.745635], [8.863472, 6.815996, 5.004402], [2.39637, 8.348786, 14.735874], [0.801161, 6.187932, 14.267264], [2.410515, 4.121774, 13.35723], [0.83147, 9.072954, 12.692383], [2.406982, 6.929507, 12.031997], [0.826417, 4.8289, 11.309517], [2.413011, 2.701701, 10.574309], [0.832929, 7.652563, 9.923918], [2.411275, 5.538343, 9.181085], [0.828759, 3.433509, 8.478703], [2.421157, 1.280681, 7.829905], [0.85633, 6.236716, 7.093514], [2.40736, 4.16581, 6.286182], [0.827824, 2.003165, 5.793764], [7.190609, 3.644125, 15.633538], [3.945034, 8.18997, 16.82358], [5.43795, 5.877565, 17.229394], [3.858089, 3.71626, 18.065898], [5.475609, 8.659786, 18.905511], [3.88344, 6.518109, 19.441739], [5.449492, 4.415335, 20.17768], [3.860587, 6.025937, 0.44416], [5.460239, 3.93192, 1.160039], [3.869475, 1.796153, 1.69262], [5.390664, 6.71607, 2.504286], [3.906616, 4.597715, 3.46923], [5.512508, 2.247485, 3.753051], [2.505565, 6.816399, 5.009999], [5.537417, 8.356278, 14.725115], [3.986027, 6.201841, 14.256009], [5.5584, 4.119005, 13.370206], [3.982809, 9.071001, 12.679819], [5.578017, 6.928745, 12.02262], [3.994486, 4.828597, 11.308213], [5.580943, 2.701973, 10.573859], [3.997062, 7.650363, 9.918313], [5.583637, 5.537493, 9.186056], [3.99925, 3.433321, 8.477144], [5.591068, 1.280644, 7.826292], [4.024014, 6.234298, 7.087173], [5.57802, 4.170312, 6.281611], [3.995246, 1.999953, 5.793079], [1.083862, 3.579206, 15.556484], [7.094968, 8.011068, 16.824401], [8.688241, 5.88464, 17.253556], [7.041964, 3.684838, 18.290271], [8.637634, 8.654736, 18.904276], [7.053569, 6.522506, 19.492117], [8.629767, 4.411256, 20.18378], [7.032825, 6.020402, 0.48727], [8.63836, 3.928594, 1.161219], [7.045541, 1.793722, 1.712094], [8.566383, 6.709678, 2.510856], [7.076886, 4.589154, 3.499989], [8.692279, 2.249487, 3.754454], [5.678155, 6.819851, 5.003911], [8.748413, 8.361011, 14.733501], [7.156419, 6.23419, 14.156103], [8.781039, 4.114781, 13.401714], [7.159012, 9.07603, 12.681008], [8.745039, 6.924982, 12.029703], [7.166178, 4.818832, 11.305185], [8.754375, 2.70333, 10.580998], [7.168521, 7.654806, 9.928203], [8.748976, 5.538211, 9.188913], [7.167755, 3.429861, 8.475619], [8.760033, 1.28237, 7.827652], [7.193157, 6.239477, 7.09119], [8.745449, 4.172895, 6.279904], [7.165366, 2.002639, 5.788355]]}}, {"cell": "Σ5(210) tilt boundary with one Bi", "site": "in place of one W, 0.1 Å from site 4, 12 neighbours at 2.66–3.41 Å and the next at 3.96", "energy_from_the_grain_eV": -2.864, "k_mesh": [4, 5, 2], "energy_eV": -875360.9828602518, "stress_GPa": [[2.2804, -0.0476, -0.5433], [-0.0476, 3.3532, 1.1546], [-0.5433, 1.1546, -3.4771]], "total_site_moment_bohr_magnetons": 0.0, "start_made_by": "relaxation in the learned potential PET-OMat", "start_angstrom": {"symbols": ["W", "W", "W", "Bi", "W", "W", "W", "W", "W", "W", "W", "W", "W", "W", "W", "W", "W", "W", "W", "W", "W", "W", "W", "W", "W", "W", "W", "W", "W", "W", "W", "W", "W", "W", "W", "W", "W", "W", "W", "W", "W", "W", "W", "W", "W", "W", "W", "W", "W", "W", "W", "W", "W", "W", "W", "W", "W", "W", "W", "W", "W", "W", "W", "W", "W", "W", "W", "W", "W", "W", "W", "W", "W", "W", "W", "W", "W", "W", "W", "W", "W", "W", "W", "W"], "cell": [[9.5064, 0.0, 0.0], [0.0, 7.085652, 0.0], [0.0, 3.306638, 20.520443]], "positions": [[3.985437, 3.611383, 15.571063], [0.780646, 7.95346, 16.841124], [2.432171, 5.75542, 16.44813], [0.760332, 3.713505, 18.008525], [2.37268, 8.487247, 18.950427], [0.77185, 6.415158, 19.539831], [2.372292, 4.280337, 20.222286], [0.768206, 5.89536, 0.500283], [2.35875, 3.814305, 1.187355], [0.770217, 1.675793, 1.733565], [2.356414, 6.618775, 2.534813], [0.774391, 4.533897, 3.47197], [2.365308, 2.17728, 3.772614], [8.739307, 6.804553, 5.042411], [2.376373, 8.478859, 14.773679], [0.79135, 6.338534, 14.17878], [2.391051, 4.244219, 13.444585], [0.794125, 9.184508, 12.697194], [2.380968, 7.047719, 12.038976], [0.792555, 4.925498, 11.337448], [2.37946, 2.805659, 10.610082], [0.793464, 7.744887, 9.94144], [2.378211, 5.614218, 9.21745], [0.792169, 3.503189, 8.501383], [2.378727, 1.346272, 7.857414], [0.797147, 6.293121, 7.131175], [2.376841, 4.206184, 6.294834], [0.792003, 2.039041, 5.823049], [7.144531, 3.611383, 15.571063], [3.937893, 8.114869, 16.832098], [5.527591, 5.719312, 17.23296], [3.990802, 3.601705, 18.144416], [5.523417, 8.514047, 18.916369], [3.927162, 6.382613, 19.441084], [5.521406, 4.288012, 20.191081], [3.941659, 5.904125, 0.470631], [5.52505, 3.81588, 1.154512], [3.945027, 1.694594, 1.713691], [5.513532, 6.619066, 2.517184], [3.945007, 4.52701, 3.480274], [5.533846, 2.185177, 3.774969], [2.390662, 6.804553, 5.042411], [5.545203, 8.474383, 14.781053], [3.967999, 6.326083, 14.225123], [5.550347, 4.242662, 13.461076], [3.964001, 9.191593, 12.715543], [5.545369, 7.04784, 12.039965], [3.967307, 4.926119, 11.339248], [5.546664, 2.806298, 10.611478], [3.96435, 7.746699, 9.948896], [5.545755, 5.612519, 9.218752], [3.961354, 3.502482, 8.500093], [5.547325, 1.345929, 7.856967], [3.966679, 6.295282, 7.128034], [5.54455, 4.208079, 6.294583], [3.962085, 2.036955, 5.819931], [0.811784, 3.56637, 15.37537], [7.129799, 8.114869, 16.832098], [8.623011, 5.75542, 16.44813], [7.036263, 3.601705, 18.144416], [8.674154, 8.487247, 18.950427], [7.122938, 6.382613, 19.441084], [8.67052, 4.280337, 20.222286], [7.101153, 5.904125, 0.470631], [8.691351, 3.814305, 1.187355], [7.101808, 1.694594, 1.713691], [8.67065, 6.618775, 2.534813], [7.110175, 4.52701, 3.480274], [8.702384, 2.17728, 3.772614], [5.564984, 6.804817, 5.032208], [8.714033, 8.478859, 14.773679], [7.121102, 6.326083, 14.225123], [8.709643, 4.244219, 13.444585], [7.130649, 9.191593, 12.715543], [8.709771, 7.047719, 12.038976], [7.124204, 4.926119, 11.339248], [8.713869, 2.805659, 10.610082], [7.128978, 7.746699, 9.948896], [8.713299, 5.614218, 9.21745], [7.129384, 3.502482, 8.500093], [8.715923, 1.346272, 7.857414], [7.134015, 6.295282, 7.128034], [8.71226, 4.206184, 6.294834], [7.128322, 2.036955, 5.819931]]}, "relaxed_by_dft_angstrom": {"symbols": ["W", "W", "W", "Bi", "W", "W", "W", "W", "W", "W", "W", "W", "W", "W", "W", "W", "W", "W", "W", "W", "W", "W", "W", "W", "W", "W", "W", "W", "W", "W", "W", "W", "W", "W", "W", "W", "W", "W", "W", "W", "W", "W", "W", "W", "W", "W", "W", "W", "W", "W", "W", "W", "W", "W", "W", "W", "W", "W", "W", "W", "W", "W", "W", "W", "W", "W", "W", "W", "W", "W", "W", "W", "W", "W", "W", "W", "W", "W", "W", "W", "W", "W", "W", "W"], "cell": [[9.5064, 0.0, 0.0], [0.0, 7.085652, 0.0], [0.0, 3.306638, 20.520443]], "positions": [[4.025816, 3.605705, 15.559335], [0.773583, 7.875398, 16.855011], [2.463868, 5.716256, 16.356251], [0.728667, 3.696316, 18.007771], [2.336415, 8.466769, 18.954624], [0.727746, 6.388838, 19.581386], [2.328274, 4.266891, 20.236817], [0.715005, 5.884651, 0.499508], [2.309103, 3.786995, 1.196699], [0.718947, 1.641707, 1.759611], [2.260829, 6.592919, 2.538988], [0.743911, 4.500863, 3.469185], [2.35075, 2.170954, 3.782939], [8.846766, 6.816499, 5.022889], [2.380665, 8.530361, 14.777001], [0.803626, 6.372336, 14.180402], [2.401292, 4.2612, 13.432628], [0.812192, 9.194592, 12.684536], [2.399346, 7.062426, 12.042348], [0.817681, 4.944031, 11.331592], [2.404791, 2.820206, 10.606189], [0.82179, 7.760048, 9.935211], [2.405887, 5.630533, 9.21081], [0.820814, 3.520417, 8.497636], [2.412764, 1.361996, 7.857244], [0.849845, 6.310001, 7.128765], [2.401043, 4.22146, 6.29118], [0.818247, 2.057269, 5.825481], [7.138849, 3.61033, 15.533485], [3.919908, 8.105479, 16.852505], [5.502588, 5.698628, 17.255117], [3.938978, 3.57642, 18.163942], [5.484627, 8.502917, 18.93083], [3.890235, 6.368432, 19.461939], [5.471772, 4.270309, 20.200682], [3.890597, 5.884645, 0.490108], [5.479308, 3.799756, 1.168942], [3.897997, 1.671121, 1.73335], [5.424362, 6.601138, 2.534552], [3.91677, 4.496677, 3.492374], [5.517655, 2.186077, 3.783997], [2.505727, 6.809166, 5.032248], [5.553985, 8.51039, 14.791764], [3.972924, 6.363201, 14.232658], [5.565258, 4.264882, 13.442606], [3.983267, 9.20177, 12.713389], [5.56692, 7.063376, 12.041871], [3.992245, 4.945681, 11.337441], [5.572402, 2.821268, 10.609412], [3.992744, 7.761455, 9.946745], [5.573764, 5.626668, 9.211879], [3.990451, 3.519527, 8.494983], [5.582726, 1.360337, 7.858894], [4.0188, 6.3123, 7.132971], [5.567523, 4.221745, 6.288669], [3.990467, 2.048964, 5.822337], [0.813915, 3.546739, 15.353547], [7.123631, 8.085706, 16.851185], [8.610076, 5.735297, 16.375501], [6.976204, 3.566342, 18.13116], [8.644451, 8.463249, 18.946592], [7.080351, 6.357542, 19.451955], [8.617181, 4.263299, 20.217041], [7.045581, 5.883303, 0.478693], [8.646886, 3.786853, 1.189567], [7.052884, 1.666836, 1.726482], [8.581367, 6.596217, 2.528455], [7.079067, 4.498669, 3.481458], [8.677921, 2.179579, 3.780722], [5.674745, 6.80692, 5.03003], [8.728812, 8.529522, 14.7822], [7.139989, 6.365248, 14.226951], [8.731361, 4.263292, 13.431078], [7.147497, 9.200756, 12.710534], [8.736417, 7.063275, 12.041783], [7.147654, 4.945901, 11.336596], [8.740403, 2.821061, 10.606268], [7.157009, 7.760774, 9.945662], [8.741093, 5.631529, 9.210366], [7.157817, 3.520352, 8.494779], [8.751389, 1.362909, 7.857886], [7.189565, 6.313474, 7.13091], [8.734025, 4.225176, 6.292738], [7.155637, 2.051344, 5.822792]]}}], "run_times": ["r²SCAN equation of state in the DFT code (1 atoms): 12 s on 16 vCPUs (Intel Xeon).", "vibrations with the learned potential PET-OMat (128 atoms): 84 s on 16 vCPUs (AMD EPYC).", "search for sites, and vibrations, with the learned potential PET-OMat, 4 runs (84 to 128 atoms): 98 to 212 s each on 16 vCPUs (AMD EPYC, Intel Xeon).", "r²SCAN relaxation, 8 runs (84 to 128 atoms): 60 to 1,874 s each on 16 vCPUs (AMD EPYC, Intel Xeon).", "search for the boundary's structure with the learned potential PET-OMat, 3 runs (84 to 108 atoms): 39 to 58 s each on 16 vCPUs (AMD EPYC, Intel Xeon).", "r²SCAN relaxation, 3 runs (96 atoms): 114 to 428 s each on 60 vCPUs (AMD EPYC)."]}